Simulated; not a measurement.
{"material": "Se in Cu at 800 K", "family": "solutes at the grain boundaries of a chip's metals", "design": {"metal": "Cu", "solute": "Se", "kelvin": 800}, "subject": "A solute's segregation to high-angle grain boundaries of a metal", "method": "The DFT code: r²SCAN with PAW at 420 eV and Gaussian smearing of 0.2 eV, extrapolated to none, with spin where the host is Ni, and a starting spin on solutes that may keep one. One solute lies in a cube of 108 atoms, or at one of three high-angle boundaries in a periodic bicrystal of 88 to 100. The learned potential PET-OMat (or PET-MAD, for O and F in Ni) picks up to four sites at each, and DFT relaxes them. The boundaries' widths, the harmonic vibrations and the thermal expansion come from such a potential. White and Coghlan's isotherm combines the sites. Each energy is corrected, from DFT's stress, for the strain that the cell would release if the grain could swell or the boundary widen. The boundary's stiffness is the potential's.", "check_against_measurements": {"summary": "Fourteen pairs, eleven in Cu or Ni and one each in Al, Pt and Nb, were compared with tracer diffusion, Auger spectra, microanalysis and boundary energies (among them Divinski and co-workers' on Ag, Bi, Ge and Ni in Cu), whose methods can differ by 0.3 eV, and by 0.9 for Fe in Cu. The change between two solutes, which was tested only in Cu and Ni, was 0.28 eV off, against 0.46 for predicting no change (in Cu alone, 0.27 against 0.34), with 17 of 18 large changes in the right direction, and our values were on average 0.2 eV too strong, and up to 0.5, or 0.7 for Co in Nb, a metal that isn't offered because one of our boundaries in it is unsound. The measured values were about 0.6 of ours, so the error grows with the strength, and none stronger than −1.1 eV was checked outside Fe. In Fe, which isn't offered, ten pairs did worse than predicting no change (0.55 against 0.35). Six more pairs, whose measurements are probably only bounds, came out 0.2 to 0.7 eV stronger than those, and nothing checks a solute in Ag, the deepest site or the added volume. The clean boundaries' energies, which the reports print, failed a check against hot metals (0.92 J/m² in Cu, against 0.63).", "properties": {"free energy of segregation to the boundaries": {"bar": "missed, with an error in a change of 0.28 eV on the fourteen pairs that we picked after seeing the measurements and before calculating, which is just at the bar and beats the 0.46 of predicting no change, and of 0.47 eV, with 12 of 18 large changes in the right direction, under the rules as first written, where predicting no change gives 0.39", "least_change_taken_as_resolved": "0.55 eV"}}, "failed": {"a clean boundary's energy": "an error in a change of 0.60 in the logarithm, against a bar of 0.30 and 0.50 for predicting no change"}}, "limits": "Three ordered boundaries stand for a polycrystal's. The sites fill independently, so solutes neither attract nor repel one another, beyond their own images 7 to 10 Å away. Whether the solute would dissolve or precipitate isn't tested. A site is set aside if the boundary rebuilds around it and stays so without the solute. In the small cell one grain can slide about 1 Å towards a solute. Such sites are kept, and their number is rough. A solute with no preference comes out near −0.05 eV, since the sites that are counted can make several monolayers. A solute with spin starts from one state in each cell, and no lower one is sought. In test cells of non-magnetic metals, of which only Cu's had a grain boundary, other starts lowered none by more than 0.13 eV, except Co in Au (0.7 eV).", "values": [{"property": "volume that one dissolved atom adds", "value": 7.649, "unit": "Å³"}, {"property": "free energy of segregation to the boundaries", "value": -0.774, "unit": "eV"}, {"property": "segregation energy at the deepest site that was calculated", "value": -1.107, "unit": "eV"}], "free_energy_of_segregation_eV_by_kelvin": {"400": -0.884, "500": -0.847, "600": -0.819, "700": -0.795, "800": -0.774, "900": -0.754}, "report": "Cu is fcc here, with a = 3.577 Å and a bulk modulus of 163 GPa.\nIn the grain, Se (in place of one Cu, 12 neighbours at 2.59 Å and the next at 3.60) changes the volume by +7.65 Å³, or +67% of one Cu atom's. The learned potential PET-OMat relaxed that cell, and r²SCAN's forces on it were too small to ask for a further step.\nThe energy to move one Se from the grain to each site, without vibrations, so that a negative one attracts it. The learned potential PET-OMat picked and first relaxed these sites, and r²SCAN in the DFT code relaxed them further wherever its forces asked for that. A site's number names a place in that clean boundary, and is the same for every solute in this metal. Its count can take in other sites that are nearly alike.\n  Σ5(210) tilt, clean 1.04 J/m² at 0 K:\n    -1.11 eV, counted as 14.0 sites/nm² (in place of one Cu, 0.0 Å from site 1, with like sites only 2.27 Å apart, 10 neighbours at 2.29–2.86 Å and the next at 3.49)\n    -0.78 eV, counted as 7.0 sites/nm² (in place of one Cu, 0.1 Å from site 3, 12 neighbours at 2.65–2.81 Å and the next at 3.58)\n    -0.58 eV, counted as 7.0 sites/nm² (in place of one Cu, 0.4 Å from site 2, 12 neighbours at 2.47–3.09 Å and the next at 3.40)\n  Σ9(221) tilt, clean 0.86 J/m² at 0 K:\n    -0.65 eV, counted as 5.2 sites/nm² (in place of one Cu, 0.1 Å from site 2, with like sites only 2.53 Å apart, 10 neighbours at 2.44–2.62 Å and the next at 3.51)\n    -0.61 eV, counted as 5.2 sites/nm² (in place of one Cu, 0.0 Å from site 1, with like sites only 2.53 Å apart, 10 neighbours at 2.42–2.58 Å and the next at 3.50)\n    -0.54 eV, counted as 5.2 sites/nm² (in place of one Cu, 0.0 Å from site 3, with like sites only 2.53 Å apart, 10 neighbours at 2.39–2.72 Å and the next at 3.21)\n  Σ5(100) twist, clean 0.87 J/m² at 0 K:\n    -0.73 eV, counted as 25.0 sites/nm² (in place of one Cu, 0.1 Å from site 1, with like sites only 2.35 Å apart, 10 neighbours at 2.39–2.78 Å and the next at 3.35)\n    -0.57 eV, counted as 6.3 sites/nm² (in place of one Cu, 0.0 Å from site 2, 12 neighbours at 2.65–2.74 Å and the next at 3.56)\n    -0.17 eV, counted as 25.0 sites/nm² (in place of one Cu, 0.1 Å from site 3, with like sites only 2.49 Å apart, 12 neighbours at 2.49–2.70 Å and the next at 3.49)\nTo the three boundaries together, at 800 K and a quarter of a monolayer, the free energy of segregation is -0.77 eV. It would be -0.90 without the vibrations and thermal expansion, which are the learned potential's, on the structures that it relaxed.\nThe isotherm gives every solute a lone atom's energy, even on neighbouring sites. If only every second one could fill where like sites are marked as close, and no site but those listed, the free energy would be -0.66 eV.", "cells": [{"cell": "clean grain", "dft_version": "0.2.0", "k_mesh": [6, 6, 6], "energy_eV": -716173.368090774, "stress_GPa": [[-0.0239, 0.0, -0.0], [0.0, -0.0239, -0.0], [-0.0, -0.0, -0.0239]], "total_site_moment_bohr_magnetons": 0.0, "start_made_by": "the ideal lattice", "start_angstrom": {"symbols": ["Cu", "Cu", "Cu", "Cu", "Cu", "Cu", "Cu", "Cu", "Cu", "Cu", "Cu", "Cu", "Cu", "Cu", "Cu", "Cu", "Cu", "Cu", "Cu", "Cu", "Cu", "Cu", "Cu", "Cu", "Cu", "Cu", "Cu", "Cu", "Cu", "Cu", "Cu", "Cu", "Cu", "Cu", "Cu", "Cu", "Cu", "Cu", "Cu", "Cu", "Cu", "Cu", "Cu", "Cu", "Cu", "Cu", "Cu", "Cu", "Cu", "Cu", "Cu", "Cu", "Cu", "Cu", "Cu", "Cu", "Cu", "Cu", "Cu", "Cu", "Cu", "Cu", "Cu", "Cu", "Cu", "Cu", "Cu", "Cu", "Cu", "Cu", "Cu", "Cu", "Cu", "Cu", "Cu", "Cu", "Cu", "Cu", "Cu", "Cu", "Cu", "Cu", "Cu", "Cu", "Cu", "Cu", "Cu", "Cu", "Cu", "Cu", "Cu", "Cu", "Cu", "Cu", "Cu", "Cu", "Cu", "Cu", "Cu", "Cu", "Cu", "Cu", "Cu", "Cu", "Cu", "Cu", "Cu", "Cu"], "cell": [[10.7304, 0.0, 0.0], [0.0, 10.7304, 0.0], [0.0, 0.0, 10.7304]], "positions": [[0.0, 0.0, 0.0], [0.0, 1.7884, 1.7884], [1.7884, 0.0, 1.7884], [1.7884, 1.7884, 0.0], [0.0, 0.0, 3.5768], [0.0, 1.7884, 5.3652], [1.7884, 0.0, 5.3652], [1.7884, 1.7884, 3.5768], [0.0, 0.0, 7.1536], [0.0, 1.7884, 8.942], [1.7884, 0.0, 8.942], [1.7884, 1.7884, 7.1536], [0.0, 3.5768, 0.0], [0.0, 5.3652, 1.7884], [1.7884, 3.5768, 1.7884], [1.7884, 5.3652, 0.0], [0.0, 3.5768, 3.5768], [0.0, 5.3652, 5.3652], [1.7884, 3.5768, 5.3652], [1.7884, 5.3652, 3.5768], [0.0, 3.5768, 7.1536], [0.0, 5.3652, 8.942], [1.7884, 3.5768, 8.942], [1.7884, 5.3652, 7.1536], [0.0, 7.1536, 0.0], [0.0, 8.942, 1.7884], [1.7884, 7.1536, 1.7884], [1.7884, 8.942, 0.0], [0.0, 7.1536, 3.5768], [0.0, 8.942, 5.3652], [1.7884, 7.1536, 5.3652], [1.7884, 8.942, 3.5768], [0.0, 7.1536, 7.1536], [0.0, 8.942, 8.942], [1.7884, 7.1536, 8.942], [1.7884, 8.942, 7.1536], [3.5768, 0.0, 0.0], [3.5768, 1.7884, 1.7884], [5.3652, 0.0, 1.7884], [5.3652, 1.7884, 0.0], [3.5768, 0.0, 3.5768], [3.5768, 1.7884, 5.3652], [5.3652, 0.0, 5.3652], [5.3652, 1.7884, 3.5768], [3.5768, 0.0, 7.1536], [3.5768, 1.7884, 8.942], [5.3652, 0.0, 8.942], [5.3652, 1.7884, 7.1536], [3.5768, 3.5768, 0.0], [3.5768, 5.3652, 1.7884], [5.3652, 3.5768, 1.7884], [5.3652, 5.3652, 0.0], [3.5768, 3.5768, 3.5768], [3.5768, 5.3652, 5.3652], [5.3652, 3.5768, 5.3652], [5.3652, 5.3652, 3.5768], [3.5768, 3.5768, 7.1536], [3.5768, 5.3652, 8.942], [5.3652, 3.5768, 8.942], [5.3652, 5.3652, 7.1536], [3.5768, 7.1536, 0.0], [3.5768, 8.942, 1.7884], [5.3652, 7.1536, 1.7884], [5.3652, 8.942, 0.0], [3.5768, 7.1536, 3.5768], [3.5768, 8.942, 5.3652], [5.3652, 7.1536, 5.3652], [5.3652, 8.942, 3.5768], [3.5768, 7.1536, 7.1536], [3.5768, 8.942, 8.942], [5.3652, 7.1536, 8.942], [5.3652, 8.942, 7.1536], [7.1536, 0.0, 0.0], [7.1536, 1.7884, 1.7884], [8.942, 0.0, 1.7884], [8.942, 1.7884, 0.0], [7.1536, 0.0, 3.5768], [7.1536, 1.7884, 5.3652], [8.942, 0.0, 5.3652], [8.942, 1.7884, 3.5768], [7.1536, 0.0, 7.1536], [7.1536, 1.7884, 8.942], [8.942, 0.0, 8.942], [8.942, 1.7884, 7.1536], [7.1536, 3.5768, 0.0], [7.1536, 5.3652, 1.7884], [8.942, 3.5768, 1.7884], [8.942, 5.3652, 0.0], [7.1536, 3.5768, 3.5768], [7.1536, 5.3652, 5.3652], [8.942, 3.5768, 5.3652], [8.942, 5.3652, 3.5768], [7.1536, 3.5768, 7.1536], [7.1536, 5.3652, 8.942], [8.942, 3.5768, 8.942], [8.942, 5.3652, 7.1536], [7.1536, 7.1536, 0.0], [7.1536, 8.942, 1.7884], [8.942, 7.1536, 1.7884], [8.942, 8.942, 0.0], [7.1536, 7.1536, 3.5768], [7.1536, 8.942, 5.3652], [8.942, 7.1536, 5.3652], [8.942, 8.942, 3.5768], [7.1536, 7.1536, 7.1536], [7.1536, 8.942, 8.942], [8.942, 7.1536, 8.942], [8.942, 8.942, 7.1536]]}, "relaxed_by_dft_angstrom": {"symbols": ["Cu", "Cu", "Cu", "Cu", "Cu", "Cu", "Cu", "Cu", "Cu", "Cu", "Cu", "Cu", "Cu", "Cu", "Cu", "Cu", "Cu", "Cu", "Cu", "Cu", "Cu", "Cu", "Cu", "Cu", "Cu", "Cu", "Cu", "Cu", "Cu", "Cu", "Cu", "Cu", "Cu", "Cu", "Cu", "Cu", "Cu", "Cu", "Cu", "Cu", "Cu", "Cu", "Cu", "Cu", "Cu", "Cu", "Cu", "Cu", "Cu", "Cu", "Cu", "Cu", "Cu", "Cu", "Cu", "Cu", "Cu", "Cu", "Cu", "Cu", "Cu", "Cu", "Cu", "Cu", "Cu", "Cu", "Cu", "Cu", "Cu", "Cu", "Cu", "Cu", "Cu", "Cu", "Cu", "Cu", "Cu", "Cu", "Cu", "Cu", "Cu", "Cu", "Cu", "Cu", "Cu", "Cu", "Cu", "Cu", "Cu", "Cu", "Cu", "Cu", "Cu", "Cu", "Cu", "Cu", "Cu", "Cu", "Cu", "Cu", "Cu", "Cu", "Cu", "Cu", "Cu", "Cu", "Cu", "Cu"], "cell": [[10.7304, 0.0, 0.0], [0.0, 10.7304, 0.0], [0.0, 0.0, 10.7304]], "positions": [[-0.0, -0.0, -0.0], [-0.0, 1.7884, 1.7884], [1.7884, -0.0, 1.7884], [1.7884, 1.7884, -0.0], [-0.0, -0.0, 3.5768], [-0.0, 1.7884, 5.3652], [1.7884, -0.0, 5.3652], [1.7884, 1.7884, 3.5768], [-0.0, -0.0, 7.1536], [-0.0, 1.7884, 8.942], [1.7884, -0.0, 8.942], [1.7884, 1.7884, 7.1536], [-0.0, 3.5768, -0.0], [-0.0, 5.3652, 1.7884], [1.7884, 3.5768, 1.7884], [1.7884, 5.3652, -0.0], [-0.0, 3.5768, 3.5768], [-0.0, 5.3652, 5.3652], [1.7884, 3.5768, 5.3652], [1.7884, 5.3652, 3.5768], [-0.0, 3.5768, 7.1536], [-0.0, 5.3652, 8.942], [1.7884, 3.5768, 8.942], [1.7884, 5.3652, 7.1536], [-0.0, 7.1536, -0.0], [-0.0, 8.942, 1.7884], [1.7884, 7.1536, 1.7884], [1.7884, 8.942, -0.0], [-0.0, 7.1536, 3.5768], [-0.0, 8.942, 5.3652], [1.7884, 7.1536, 5.3652], [1.7884, 8.942, 3.5768], [-0.0, 7.1536, 7.1536], [-0.0, 8.942, 8.942], [1.7884, 7.1536, 8.942], [1.7884, 8.942, 7.1536], [3.5768, -0.0, -0.0], [3.5768, 1.7884, 1.7884], [5.3652, -0.0, 1.7884], [5.3652, 1.7884, -0.0], [3.5768, -0.0, 3.5768], [3.5768, 1.7884, 5.3652], [5.3652, -0.0, 5.3652], [5.3652, 1.7884, 3.5768], [3.5768, -0.0, 7.1536], [3.5768, 1.7884, 8.942], [5.3652, -0.0, 8.942], [5.3652, 1.7884, 7.1536], [3.5768, 3.5768, -0.0], [3.5768, 5.3652, 1.7884], [5.3652, 3.5768, 1.7884], [5.3652, 5.3652, -0.0], [3.5768, 3.5768, 3.5768], [3.5768, 5.3652, 5.3652], [5.3652, 3.5768, 5.3652], [5.3652, 5.3652, 3.5768], [3.5768, 3.5768, 7.1536], [3.5768, 5.3652, 8.942], [5.3652, 3.5768, 8.942], [5.3652, 5.3652, 7.1536], [3.5768, 7.1536, -0.0], [3.5768, 8.942, 1.7884], [5.3652, 7.1536, 1.7884], [5.3652, 8.942, -0.0], [3.5768, 7.1536, 3.5768], [3.5768, 8.942, 5.3652], [5.3652, 7.1536, 5.3652], [5.3652, 8.942, 3.5768], [3.5768, 7.1536, 7.1536], [3.5768, 8.942, 8.942], [5.3652, 7.1536, 8.942], [5.3652, 8.942, 7.1536], [7.1536, -0.0, -0.0], [7.1536, 1.7884, 1.7884], [8.942, -0.0, 1.7884], [8.942, 1.7884, -0.0], [7.1536, -0.0, 3.5768], [7.1536, 1.7884, 5.3652], [8.942, -0.0, 5.3652], [8.942, 1.7884, 3.5768], [7.1536, -0.0, 7.1536], [7.1536, 1.7884, 8.942], [8.942, -0.0, 8.942], [8.942, 1.7884, 7.1536], [7.1536, 3.5768, -0.0], [7.1536, 5.3652, 1.7884], [8.942, 3.5768, 1.7884], [8.942, 5.3652, -0.0], [7.1536, 3.5768, 3.5768], [7.1536, 5.3652, 5.3652], [8.942, 3.5768, 5.3652], [8.942, 5.3652, 3.5768], [7.1536, 3.5768, 7.1536], [7.1536, 5.3652, 8.942], [8.942, 3.5768, 8.942], [8.942, 5.3652, 7.1536], [7.1536, 7.1536, -0.0], [7.1536, 8.942, 1.7884], [8.942, 7.1536, 1.7884], [8.942, 8.942, -0.0], [7.1536, 7.1536, 3.5768], [7.1536, 8.942, 5.3652], [8.942, 7.1536, 5.3652], [8.942, 8.942, 3.5768], [7.1536, 7.1536, 7.1536], [7.1536, 8.942, 8.942], [8.942, 7.1536, 8.942], [8.942, 8.942, 7.1536]]}}, {"cell": "grain with one Se", "site": "in place of one Cu, 12 neighbours at 2.59 Å and the next at 3.60", "energy_from_the_grain_eV": 0.0, "k_mesh": [6, 6, 6], "energy_eV": -715019.4736971918, "stress_GPa": [[-1.0342, 0.0, 0.0], [0.0, -1.0342, 0.0], [0.0, 0.0, -1.0342]], "total_site_moment_bohr_magnetons": 0.0, "start_made_by": "relaxation in the learned potential PET-OMat", "start_angstrom": {"symbols": ["Se", "Cu", "Cu", "Cu", "Cu", "Cu", "Cu", "Cu", "Cu", "Cu", "Cu", "Cu", "Cu", "Cu", "Cu", "Cu", "Cu", "Cu", "Cu", "Cu", "Cu", "Cu", "Cu", "Cu", "Cu", "Cu", "Cu", "Cu", "Cu", "Cu", "Cu", "Cu", "Cu", "Cu", "Cu", "Cu", "Cu", "Cu", "Cu", "Cu", "Cu", "Cu", "Cu", "Cu", "Cu", "Cu", "Cu", "Cu", "Cu", "Cu", "Cu", "Cu", "Cu", "Cu", "Cu", "Cu", "Cu", "Cu", "Cu", "Cu", "Cu", "Cu", "Cu", "Cu", "Cu", "Cu", "Cu", "Cu", "Cu", "Cu", "Cu", "Cu", "Cu", "Cu", "Cu", "Cu", "Cu", "Cu", "Cu", "Cu", "Cu", "Cu", "Cu", "Cu", "Cu", "Cu", "Cu", "Cu", "Cu", "Cu", "Cu", "Cu", "Cu", "Cu", "Cu", "Cu", "Cu", "Cu", "Cu", "Cu", "Cu", "Cu", "Cu", "Cu", "Cu", "Cu", "Cu", "Cu"], "cell": [[10.7304, 0.0, 0.0], [0.0, 10.7304, 0.0], [0.0, 0.0, 10.7304]], "positions": [[0.001141, 0.002503, 0.005775], [0.001141, 1.834564, 1.837836], [1.833202, 0.002503, 1.837836], [1.833202, 1.834564, 0.005775], [0.001141, 0.002503, 3.60949], [0.001141, 1.79939, 5.370975], [1.798029, 0.002503, 5.370975], [1.7965, 1.797862, 3.59295], [0.001141, 0.002503, 7.132461], [0.001141, 1.834564, 8.904114], [1.833202, 0.002503, 8.904114], [1.7965, 1.797862, 7.149], [0.001141, 3.606218, 0.005775], [0.001141, 5.367703, 1.802662], [1.7965, 3.589678, 1.801134], [1.798029, 5.367703, 0.005775], [0.001141, 3.589805, 3.593077], [0.001141, 5.367703, 5.370975], [1.794421, 3.583949, 5.370975], [1.794421, 5.367703, 3.587221], [0.001141, 3.589805, 7.148873], [0.001141, 5.367703, 8.939288], [1.7965, 3.589678, 8.940816], [1.794421, 5.367703, 7.154729], [0.001141, 7.129189, 0.005775], [0.001141, 8.900842, 1.837836], [1.7965, 7.145728, 1.801134], [1.833202, 8.900842, 0.005775], [0.001141, 7.145601, 3.593077], [0.001141, 8.936016, 5.370975], [1.794421, 7.151457, 5.370975], [1.7965, 8.937544, 3.59295], [0.001141, 7.145601, 7.148873], [0.001141, 8.900842, 8.904114], [1.7965, 7.145728, 8.940816], [1.7965, 8.937544, 7.149], [3.604856, 0.002503, 0.005775], [3.588316, 1.797862, 1.801134], [5.366341, 0.002503, 1.802662], [5.366341, 1.79939, 0.005775], [3.588444, 0.002503, 3.593077], [3.582588, 1.795783, 5.370975], [5.366341, 0.002503, 5.370975], [5.366341, 1.795783, 3.587221], [3.588444, 0.002503, 7.148873], [3.588316, 1.797862, 8.940816], [5.366341, 0.002503, 8.939288], [5.366341, 1.795783, 7.154729], [3.588444, 3.589805, 0.005775], [3.582588, 5.367703, 1.799055], [5.366341, 3.583949, 1.799055], [5.366341, 5.367703, 0.005775], [3.58241, 3.583771, 3.587043], [3.581344, 5.367703, 5.370975], [5.366341, 3.582706, 5.370975], [5.366341, 5.367703, 3.585978], [3.58241, 3.583771, 7.154907], [3.582588, 5.367703, 8.942896], [5.366341, 3.583949, 8.942896], [5.366341, 5.367703, 7.155972], [3.588444, 7.145601, 0.005775], [3.588316, 8.937544, 1.801134], [5.366341, 7.151457, 1.799055], [5.366341, 8.936016, 0.005775], [3.58241, 7.151635, 3.587043], [3.582588, 8.939624, 5.370975], [5.366341, 7.1527, 5.370975], [5.366341, 8.939624, 3.587221], [3.58241, 7.151635, 7.154907], [3.588316, 8.937544, 8.940816], [5.366341, 7.151457, 8.942896], [5.366341, 8.939624, 7.154729], [7.127827, 0.002503, 0.005775], [7.144367, 1.797862, 1.801134], [8.89948, 0.002503, 1.837836], [8.89948, 1.834564, 0.005775], [7.144239, 0.002503, 3.593077], [7.150095, 1.795783, 5.370975], [8.934654, 0.002503, 5.370975], [8.936182, 1.797862, 3.59295], [7.144239, 0.002503, 7.148873], [7.144367, 1.797862, 8.940816], [8.89948, 0.002503, 8.904114], [8.936182, 1.797862, 7.149], [7.144239, 3.589805, 0.005775], [7.150095, 5.367703, 1.799055], [8.936182, 3.589678, 1.801134], [8.934654, 5.367703, 0.005775], [7.150273, 3.583771, 3.587043], [7.151339, 5.367703, 5.370975], [8.938262, 3.583949, 5.370975], [8.938262, 5.367703, 3.587221], [7.150273, 3.583771, 7.154907], [7.150095, 5.367703, 8.942896], [8.936182, 3.589678, 8.940816], [8.938262, 5.367703, 7.154729], [7.144239, 7.145601, 0.005775], [7.144367, 8.937544, 1.801134], [8.936182, 7.145728, 1.801134], [8.89948, 8.900842, 0.005775], [7.150273, 7.151635, 3.587043], [7.150095, 8.939624, 5.370975], [8.938262, 7.151457, 5.370975], [8.936182, 8.937544, 3.59295], [7.150273, 7.151635, 7.154907], [7.144367, 8.937544, 8.940816], [8.936182, 7.145728, 8.940816], [8.936182, 8.937544, 7.149]]}, "relaxed_by_dft_angstrom": {"symbols": ["Se", "Cu", "Cu", "Cu", "Cu", "Cu", "Cu", "Cu", "Cu", "Cu", "Cu", "Cu", "Cu", "Cu", "Cu", "Cu", "Cu", "Cu", "Cu", "Cu", "Cu", "Cu", "Cu", "Cu", "Cu", "Cu", "Cu", "Cu", "Cu", "Cu", "Cu", "Cu", "Cu", "Cu", "Cu", "Cu", "Cu", "Cu", "Cu", "Cu", "Cu", "Cu", "Cu", "Cu", "Cu", "Cu", "Cu", "Cu", "Cu", "Cu", "Cu", "Cu", "Cu", "Cu", "Cu", "Cu", "Cu", "Cu", "Cu", "Cu", "Cu", "Cu", "Cu", "Cu", "Cu", "Cu", "Cu", "Cu", "Cu", "Cu", "Cu", "Cu", "Cu", "Cu", "Cu", "Cu", "Cu", "Cu", "Cu", "Cu", "Cu", "Cu", "Cu", "Cu", "Cu", "Cu", "Cu", "Cu", "Cu", "Cu", "Cu", "Cu", "Cu", "Cu", "Cu", "Cu", "Cu", "Cu", "Cu", "Cu", "Cu", "Cu", "Cu", "Cu", "Cu", "Cu", "Cu", "Cu"], "cell": [[10.7304, 0.0, 0.0], [0.0, 10.7304, 0.0], [0.0, 0.0, 10.7304]], "positions": [[0.001141, 0.002503, 0.005775], [0.001141, 1.834564, 1.837836], [1.833202, 0.002503, 1.837836], [1.833202, 1.834564, 0.005775], [0.001141, 0.002503, 3.60949], [0.001141, 1.79939, 5.370975], [1.798028, 0.002503, 5.370975], [1.7965, 1.797862, 3.59295], [0.001141, 0.002503, 7.132461], [0.001141, 1.834564, 8.904114], [1.833202, 0.002503, 8.904114], [1.7965, 1.797862, 7.149], [0.001141, 3.606218, 0.005775], [0.001141, 5.367703, 1.802662], [1.7965, 3.589678, 1.801134], [1.798028, 5.367703, 0.005775], [0.001141, 3.589805, 3.593077], [0.001141, 5.367703, 5.370975], [1.794421, 3.583949, 5.370975], [1.794421, 5.367703, 3.587221], [0.001141, 3.589805, 7.148873], [0.001141, 5.367703, 8.939288], [1.7965, 3.589678, 8.940816], [1.794421, 5.367703, 7.154729], [0.001141, 7.129189, 0.005775], [0.001141, 8.900842, 1.837836], [1.7965, 7.145728, 1.801134], [1.833202, 8.900842, 0.005775], [0.001141, 7.145601, 3.593077], [0.001141, 8.936016, 5.370975], [1.794421, 7.151457, 5.370975], [1.7965, 8.937544, 3.59295], [0.001141, 7.145601, 7.148873], [0.001141, 8.900842, 8.904114], [1.7965, 7.145728, 8.940816], [1.7965, 8.937544, 7.149], [3.604856, 0.002503, 0.005775], [3.588316, 1.797862, 1.801134], [5.366341, 0.002503, 1.802662], [5.366341, 1.79939, 0.005775], [3.588443, 0.002503, 3.593077], [3.582587, 1.795783, 5.370975], [5.366341, 0.002503, 5.370975], [5.366341, 1.795783, 3.587221], [3.588443, 0.002503, 7.148873], [3.588316, 1.797862, 8.940816], [5.366341, 0.002503, 8.939288], [5.366341, 1.795783, 7.154729], [3.588443, 3.589805, 0.005775], [3.582587, 5.367703, 1.799055], [5.366341, 3.583949, 1.799055], [5.366341, 5.367703, 0.005775], [3.582409, 3.583771, 3.587043], [3.581344, 5.367703, 5.370975], [5.366341, 3.582706, 5.370975], [5.366341, 5.367703, 3.585978], [3.582409, 3.583771, 7.154907], [3.582587, 5.367703, 8.942896], [5.366341, 3.583949, 8.942896], [5.366341, 5.367703, 7.155972], [3.588443, 7.145601, 0.005775], [3.588316, 8.937544, 1.801134], [5.366341, 7.151457, 1.799055], [5.366341, 8.936016, 0.005775], [3.582409, 7.151635, 3.587043], [3.582587, 8.939624, 5.370975], [5.366341, 7.1527, 5.370975], [5.366341, 8.939624, 3.587221], [3.582409, 7.151635, 7.154907], [3.588316, 8.937544, 8.940816], [5.366341, 7.151457, 8.942896], [5.366341, 8.939624, 7.154729], [7.127827, 0.002503, 0.005775], [7.144366, 1.797862, 1.801134], [8.89948, 0.002503, 1.837836], [8.89948, 1.834564, 0.005775], [7.144239, 0.002503, 3.593077], [7.150095, 1.795783, 5.370975], [8.934654, 0.002503, 5.370975], [8.936182, 1.797862, 3.59295], [7.144239, 0.002503, 7.148873], [7.144366, 1.797862, 8.940816], [8.89948, 0.002503, 8.904114], [8.936182, 1.797862, 7.149], [7.144239, 3.589805, 0.005775], [7.150095, 5.367703, 1.799055], [8.936182, 3.589678, 1.801134], [8.934654, 5.367703, 0.005775], [7.150273, 3.583771, 3.587043], [7.151338, 5.367703, 5.370975], [8.938262, 3.583949, 5.370975], [8.938262, 5.367703, 3.587221], [7.150273, 3.583771, 7.154907], [7.150095, 5.367703, 8.942896], [8.936182, 3.589678, 8.940816], [8.938262, 5.367703, 7.154729], [7.144239, 7.145601, 0.005775], [7.144366, 8.937544, 1.801134], [8.936182, 7.145728, 1.801134], [8.89948, 8.900842, 0.005775], [7.150273, 7.151635, 3.587043], [7.150095, 8.939624, 5.370975], [8.938262, 7.151457, 5.370975], [8.936182, 8.937544, 3.59295], [7.150273, 7.151635, 7.154907], [7.144366, 8.937544, 8.940816], [8.936182, 7.145728, 8.940816], [8.936182, 8.937544, 7.149]]}}, {"cell": "clean Σ5(210) tilt boundary", "dft_version": "0.2.0", "k_mesh": [5, 4, 2], "energy_eV": -583541.2245810655, "stress_GPa": [[1.6863, 0.0022, -0.0422], [0.0022, 2.2322, -0.0148], [-0.0422, -0.0148, 0.4077]], "total_site_moment_bohr_magnetons": 0.0, "start_made_by": "relaxation in the learned potential PET-OMat", "start_angstrom": {"symbols": ["Cu", "Cu", "Cu", "Cu", "Cu", "Cu", "Cu", "Cu", "Cu", "Cu", "Cu", "Cu", "Cu", "Cu", "Cu", "Cu", "Cu", "Cu", "Cu", "Cu", "Cu", "Cu", "Cu", "Cu", "Cu", "Cu", "Cu", "Cu", "Cu", "Cu", "Cu", "Cu", "Cu", "Cu", "Cu", "Cu", "Cu", "Cu", "Cu", "Cu", "Cu", "Cu", "Cu", "Cu", "Cu", "Cu", "Cu", "Cu", "Cu", "Cu", "Cu", "Cu", "Cu", "Cu", "Cu", "Cu", "Cu", "Cu", "Cu", "Cu", "Cu", "Cu", "Cu", "Cu", "Cu", "Cu", "Cu", "Cu", "Cu", "Cu", "Cu", "Cu", "Cu", "Cu", "Cu", "Cu", "Cu", "Cu", "Cu", "Cu", "Cu", "Cu", "Cu", "Cu", "Cu", "Cu", "Cu", "Cu"], "cell": [[7.1536, 0.0, 0.0], [0.0, 7.997968, -0.0], [1.758593, 0.866447, 18.300013]], "positions": [[3.562939, 0.94351, 14.136372], [5.345896, 2.512504, 15.267033], [3.558247, 4.099285, 15.811182], [3.557075, 1.659672, 16.693875], [5.344671, 3.305756, 17.542357], [7.162472, 0.019972, 0.011272], [1.796867, 1.599619, 0.7802], [3.584463, 3.245703, 1.628682], [3.583291, 0.806091, 2.511375], [1.795642, 2.392871, 3.055524], [1.790199, 7.960849, 4.186185], [5.35631, 2.478692, 12.999108], [3.5673, 4.066663, 12.468196], [3.568505, 1.630725, 11.571535], [5.35801, 3.269943, 10.727348], [1.781552, 0.850951, 9.980081], [3.570769, 2.452688, 9.161279], [5.359986, 4.054424, 8.342476], [1.783528, 1.635432, 7.595209], [3.573033, 3.27465, 6.751022], [3.574239, 0.838712, 5.854361], [1.785228, 2.426683, 5.32345], [5.351339, 4.942494, 14.136372], [7.134296, 6.511488, 15.267033], [5.346647, 8.098268, 15.811182], [5.345475, 5.658656, 16.693875], [7.133071, 7.30474, 17.542357], [1.797272, 4.018956, 0.011272], [3.585267, 5.598603, 0.7802], [5.372863, 7.244687, 1.628682], [5.371691, 4.805074, 2.511375], [3.584042, 6.391855, 3.055524], [3.578599, 3.961865, 4.186185], [7.14471, 6.477676, 12.999108], [5.3557, 8.065647, 12.468196], [5.356905, 5.629709, 11.571535], [7.14641, 7.268927, 10.727348], [3.569952, 4.849935, 9.980081], [5.359169, 6.451671, 9.161279], [7.148386, 8.053408, 8.342476], [3.571928, 5.634416, 7.595209], [5.361433, 7.273634, 6.751022], [5.362639, 4.837696, 5.854361], [3.573628, 6.425667, 5.32345], [7.139739, 0.94351, 14.136372], [1.769096, 2.512504, 15.267033], [7.135047, 4.099285, 15.811182], [7.133875, 1.659672, 16.693875], [1.767871, 3.305756, 17.542357], [3.585672, 0.019972, 0.011272], [5.373667, 1.599619, 0.7802], [7.161263, 3.245703, 1.628682], [7.160091, 0.806091, 2.511375], [5.372442, 2.392871, 3.055524], [5.366999, 7.960849, 4.186185], [1.77951, 2.478692, 12.999108], [7.1441, 4.066663, 12.468196], [7.145305, 1.630725, 11.571535], [1.78121, 3.269943, 10.727348], [5.358352, 0.850951, 9.980081], [7.147569, 2.452688, 9.161279], [1.783186, 4.054424, 8.342476], [5.360328, 1.635432, 7.595209], [7.149833, 3.27465, 6.751022], [7.151039, 0.838712, 5.854361], [5.362028, 2.426683, 5.32345], [1.774539, 4.942494, 14.136372], [3.557496, 6.511488, 15.267033], [1.769847, 8.098268, 15.811182], [1.768675, 5.658656, 16.693875], [3.556271, 7.30474, 17.542357], [5.374072, 4.018956, 0.011272], [7.162067, 5.598603, 0.7802], [1.796063, 7.244687, 1.628682], [1.794891, 4.805074, 2.511375], [7.160842, 6.391855, 3.055524], [7.155399, 3.961865, 4.186185], [3.56791, 6.477676, 12.999108], [1.7789, 8.065647, 12.468196], [1.780105, 5.629709, 11.571535], [3.56961, 7.268927, 10.727348], [7.146752, 4.849935, 9.980081], [1.782369, 6.451671, 9.161279], [3.571586, 8.053408, 8.342476], [7.148728, 5.634416, 7.595209], [1.784633, 7.273634, 6.751022], [1.785839, 4.837696, 5.854361], [7.150428, 6.425667, 5.32345]]}, "relaxed_by_dft_angstrom": {"symbols": ["Cu", "Cu", "Cu", "Cu", "Cu", "Cu", "Cu", "Cu", "Cu", "Cu", "Cu", "Cu", "Cu", "Cu", "Cu", "Cu", "Cu", "Cu", "Cu", "Cu", "Cu", "Cu", "Cu", "Cu", "Cu", "Cu", "Cu", "Cu", "Cu", "Cu", "Cu", "Cu", "Cu", "Cu", "Cu", "Cu", "Cu", "Cu", "Cu", "Cu", "Cu", "Cu", "Cu", "Cu", "Cu", "Cu", "Cu", "Cu", "Cu", "Cu", "Cu", "Cu", "Cu", "Cu", "Cu", "Cu", "Cu", "Cu", "Cu", "Cu", "Cu", "Cu", "Cu", "Cu", "Cu", "Cu", "Cu", "Cu", "Cu", "Cu", "Cu", "Cu", "Cu", "Cu", "Cu", "Cu", "Cu", "Cu", "Cu", "Cu", "Cu", "Cu", "Cu", "Cu", "Cu", "Cu", "Cu", "Cu"], "cell": [[7.1536, 0.0, 0.0], [0.0, 7.997968, 0.0], [1.758593, 0.866447, 18.300013]], "positions": [[3.562939, 0.94351, 14.136372], [5.345896, 2.512504, 15.267033], [3.558247, 4.099284, 15.811182], [3.557075, 1.659672, 16.693875], [5.344671, 3.305756, 17.542357], [7.162473, 0.019972, 0.011272], [1.796867, 1.599619, 0.7802], [3.584463, 3.245703, 1.628682], [3.583291, 0.806091, 2.511375], [1.795642, 2.392871, 3.055524], [1.790199, 7.960849, 4.186185], [5.35631, 2.478692, 12.999108], [3.5673, 4.066663, 12.468196], [3.568505, 1.630725, 11.571535], [5.35801, 3.269943, 10.727348], [1.781552, 0.850951, 9.980081], [3.570769, 2.452687, 9.161279], [5.359986, 4.054424, 8.342476], [1.783528, 1.635432, 7.595209], [3.573033, 3.27465, 6.751022], [3.574239, 0.838712, 5.854361], [1.785228, 2.426683, 5.32345], [5.351339, 4.942494, 14.136372], [7.134296, 6.511488, 15.267033], [5.346647, 8.098268, 15.811182], [5.345475, 5.658656, 16.693875], [7.133071, 7.30474, 17.542357], [1.797273, 4.018956, 0.011272], [3.585267, 5.598603, 0.7802], [5.372863, 7.244687, 1.628682], [5.371691, 4.805075, 2.511375], [3.584042, 6.391855, 3.055524], [3.578599, 3.961865, 4.186185], [7.14471, 6.477676, 12.999108], [5.3557, 8.065647, 12.468196], [5.356905, 5.629709, 11.571535], [7.14641, 7.268927, 10.727348], [3.569952, 4.849935, 9.980081], [5.359169, 6.451672, 9.161279], [7.148386, 8.053408, 8.342476], [3.571928, 5.634416, 7.595209], [5.361433, 7.273634, 6.751022], [5.362639, 4.837696, 5.854361], [3.573628, 6.425667, 5.32345], [7.139739, 0.94351, 14.136372], [1.769096, 2.512504, 15.267033], [7.135047, 4.099284, 15.811182], [7.133875, 1.659672, 16.693875], [1.767871, 3.305756, 17.542357], [3.585673, 0.019972, 0.011272], [5.373667, 1.599619, 0.7802], [7.161263, 3.245703, 1.628682], [7.160091, 0.806091, 2.511375], [5.372442, 2.392871, 3.055524], [5.366999, 7.960849, 4.186185], [1.77951, 2.478692, 12.999108], [7.1441, 4.066663, 12.468196], [7.145305, 1.630725, 11.571535], [1.78121, 3.269943, 10.727348], [5.358352, 0.850951, 9.980081], [7.147569, 2.452687, 9.161279], [1.783186, 4.054424, 8.342476], [5.360328, 1.635432, 7.595209], [7.149833, 3.27465, 6.751022], [7.151039, 0.838712, 5.854361], [5.362028, 2.426683, 5.32345], [1.774539, 4.942494, 14.136372], [3.557496, 6.511488, 15.267033], [1.769847, 8.098268, 15.811182], [1.768675, 5.658656, 16.693875], [3.556271, 7.30474, 17.542357], [5.374073, 4.018956, 0.011272], [7.162067, 5.598603, 0.7802], [1.796063, 7.244687, 1.628682], [1.794891, 4.805075, 2.511375], [7.160842, 6.391855, 3.055524], [7.155399, 3.961865, 4.186185], [3.56791, 6.477676, 12.999108], [1.7789, 8.065647, 12.468196], [1.780105, 5.629709, 11.571535], [3.56961, 7.268927, 10.727348], [7.146752, 4.849935, 9.980081], [1.782369, 6.451672, 9.161279], [3.571586, 8.053408, 8.342476], [7.148728, 5.634416, 7.595209], [1.784633, 7.273634, 6.751022], [1.785839, 4.837696, 5.854361], [7.150428, 6.425667, 5.32345]]}}, {"cell": "Σ5(210) tilt boundary with one Se", "site": "in place of one Cu, 0.0 Å from site 1, with like sites only 2.27 Å apart, 10 neighbours at 2.29–2.86 Å and the next at 3.49", "energy_from_the_grain_eV": -1.107, "k_mesh": [5, 4, 2], "energy_eV": -582388.4290114245, "stress_GPa": [[0.7606, -0.0194, -0.0576], [-0.0194, 1.1152, 0.0072], [-0.0576, 0.0072, -0.9414]], "total_site_moment_bohr_magnetons": 0.0, "start_made_by": "relaxation in the learned potential PET-OMat", "start_angstrom": {"symbols": ["Cu", "Cu", "Cu", "Cu", "Cu", "Cu", "Cu", "Cu", "Cu", "Cu", "Cu", "Cu", "Cu", "Cu", "Cu", "Cu", "Cu", "Cu", "Cu", "Cu", "Cu", "Cu", "Cu", "Se", "Cu", "Cu", "Cu", "Cu", "Cu", "Cu", "Cu", "Cu", "Cu", "Cu", "Cu", "Cu", "Cu", "Cu", "Cu", "Cu", "Cu", "Cu", "Cu", "Cu", "Cu", "Cu", "Cu", "Cu", "Cu", "Cu", "Cu", "Cu", "Cu", "Cu", "Cu", "Cu", "Cu", "Cu", "Cu", "Cu", "Cu", "Cu", "Cu", "Cu", "Cu", "Cu", "Cu", "Cu", "Cu", "Cu", "Cu", "Cu", "Cu", "Cu", "Cu", "Cu", "Cu", "Cu", "Cu", "Cu", "Cu", "Cu", "Cu", "Cu", "Cu", "Cu", "Cu", "Cu"], "cell": [[7.1536, 0.0, 0.0], [0.0, 7.997968, 0.0], [1.758593, 0.866447, 18.300013]], "positions": [[3.563864, 0.91763, 14.129633], [5.311066, 2.525489, 15.27326], [3.558157, 4.110398, 15.889729], [3.556857, 1.662725, 16.732328], [5.34545, 3.313429, 17.566897], [7.16691, 0.038545, 0.049363], [1.796819, 1.613208, 0.808095], [3.579668, 3.258959, 1.650087], [3.582213, 0.824749, 2.546649], [1.795149, 2.411022, 3.071264], [1.789845, 7.970878, 4.204817], [5.324672, 2.468719, 12.989189], [3.567438, 4.052419, 12.361836], [3.568524, 1.614363, 11.538902], [5.363338, 3.256728, 10.707607], [1.777734, 0.839923, 9.965137], [3.570691, 2.446162, 9.148906], [5.361829, 4.050807, 8.33313], [1.782484, 1.632045, 7.592834], [3.573394, 3.275759, 6.751297], [3.574791, 0.841352, 5.858564], [1.785743, 2.428084, 5.332016], [5.217492, 4.81971, 14.08265], [7.131218, 6.539173, 15.275891], [5.319045, 8.144769, 15.850705], [5.334479, 5.656415, 16.733065], [7.133013, 7.349538, 17.618228], [1.796777, 4.035566, 0.039599], [3.581863, 5.60951, 0.812765], [5.373045, 7.261007, 1.664914], [5.371475, 4.824551, 2.551765], [3.578577, 6.410018, 3.074871], [3.577631, 3.96786, 4.199714], [7.145768, 6.457855, 12.992005], [5.353194, 8.068231, 12.435775], [5.362774, 5.621044, 11.554927], [7.146556, 7.25423, 10.730865], [3.570346, 4.844974, 9.950907], [5.361746, 6.445299, 9.151869], [7.148015, 8.045877, 8.342552], [3.572012, 5.63192, 7.590202], [5.361005, 7.274284, 6.752846], [5.362817, 4.839986, 5.85297], [3.573383, 6.429723, 5.334144], [7.140552, 1.118976, 14.108255], [1.804971, 2.526616, 15.272812], [7.134889, 4.072588, 15.786098], [7.134361, 1.719913, 16.721734], [1.76713, 3.313899, 17.566382], [3.581157, 0.038691, 0.050281], [5.373787, 1.605233, 0.809544], [7.165786, 3.258973, 1.64977], [7.16062, 0.824695, 2.545647], [5.372226, 2.413396, 3.066481], [5.367844, 7.965681, 4.200098], [1.810175, 2.468587, 12.988875], [7.144182, 4.035537, 12.457589], [7.145412, 1.623788, 11.560916], [1.776011, 3.256965, 10.707433], [5.362275, 0.839999, 9.964698], [7.14762, 2.444548, 9.153004], [1.781606, 4.050354, 8.332517], [5.361673, 1.632989, 7.592626], [7.148969, 3.274167, 6.749352], [7.150051, 0.841058, 5.860279], [5.360982, 2.42718, 5.328941], [1.910088, 4.819974, 14.079684], [3.556943, 6.511647, 15.26793], [1.796467, 8.144535, 15.847716], [1.777819, 5.657644, 16.732787], [3.556091, 7.310159, 17.566171], [5.373983, 4.017886, 0.063355], [7.165125, 5.60991, 0.813931], [1.795219, 7.261569, 1.655601], [1.794507, 4.821364, 2.541662], [7.165339, 6.40972, 3.077594], [7.156782, 3.966618, 4.198782], [3.568159, 6.473203, 12.985598], [1.782493, 8.068068, 12.437129], [1.774783, 5.621454, 11.554141], [3.569765, 7.254588, 10.711279], [7.146673, 4.839114, 9.970142], [1.780168, 6.445231, 9.152121], [3.571701, 8.049119, 8.337872], [7.14898, 5.630259, 7.596245], [1.784536, 7.274149, 6.753747], [1.785309, 4.840096, 5.852364], [7.15013, 6.428593, 5.337751]]}, "relaxed_by_dft_angstrom": {"symbols": ["Cu", "Cu", "Cu", "Cu", "Cu", "Cu", "Cu", "Cu", "Cu", "Cu", "Cu", "Cu", "Cu", "Cu", "Cu", "Cu", "Cu", "Cu", "Cu", "Cu", "Cu", "Cu", "Cu", "Se", "Cu", "Cu", "Cu", "Cu", "Cu", "Cu", "Cu", "Cu", "Cu", "Cu", "Cu", "Cu", "Cu", "Cu", "Cu", "Cu", "Cu", "Cu", "Cu", "Cu", "Cu", "Cu", "Cu", "Cu", "Cu", "Cu", "Cu", "Cu", "Cu", "Cu", "Cu", "Cu", "Cu", "Cu", "Cu", "Cu", "Cu", "Cu", "Cu", "Cu", "Cu", "Cu", "Cu", "Cu", "Cu", "Cu", "Cu", "Cu", "Cu", "Cu", "Cu", "Cu", "Cu", "Cu", "Cu", "Cu", "Cu", "Cu", "Cu", "Cu", "Cu", "Cu", "Cu", "Cu"], "cell": [[7.1536, 0.0, 0.0], [0.0, 7.997968, 0.0], [1.758593, 0.866447, 18.300013]], "positions": [[3.563562, 0.91152, 14.130442], [5.321685, 2.524993, 15.272845], [3.558685, 4.110562, 15.890653], [3.556853, 1.66929, 16.730819], [5.346378, 3.31479, 17.566874], [7.166523, 0.037083, 0.054089], [1.796553, 1.615526, 0.808718], [3.578678, 3.259922, 1.655107], [3.581178, 0.829408, 2.538584], [1.794286, 2.413905, 3.074824], [1.789209, 7.976268, 4.205107], [5.330382, 2.461417, 12.990945], [3.567537, 4.045964, 12.359676], [3.5684, 1.612435, 11.544513], [5.361043, 3.25393, 10.706102], [1.778911, 0.837772, 9.965473], [3.570991, 2.443938, 9.148239], [5.361784, 4.050532, 8.330667], [1.782306, 1.636351, 7.593986], [3.574602, 3.278919, 6.749371], [3.574455, 0.844131, 5.868875], [1.786486, 2.433495, 5.332007], [5.216071, 4.806398, 14.077461], [7.131468, 6.546234, 15.263662], [5.31352, 8.14611, 15.873151], [5.334238, 5.659805, 16.735158], [7.133949, 7.346209, 17.625165], [1.796822, 4.03599, 0.0408], [3.583506, 5.611235, 0.815084], [5.37257, 7.262639, 1.673169], [5.372106, 4.828678, 2.543073], [3.575676, 6.410797, 3.078747], [3.578203, 3.97698, 4.202326], [7.144633, 6.443182, 12.976786], [5.353898, 8.060299, 12.426045], [5.359399, 5.61775, 11.547685], [7.145731, 7.251528, 10.723335], [3.570284, 4.843172, 9.946736], [5.360279, 6.446623, 9.147025], [7.147662, 8.0477, 8.338449], [3.572331, 5.635408, 7.589542], [5.361483, 7.277117, 6.749249], [5.363751, 4.843709, 5.863382], [3.575518, 6.433642, 5.333403], [7.141746, 1.107739, 14.10584], [1.794888, 2.527766, 15.27136], [7.133957, 4.071817, 15.824519], [7.1351, 1.714511, 16.72634], [1.766022, 3.314441, 17.56637], [3.581732, 0.038013, 0.054868], [5.372873, 1.608045, 0.812705], [7.166074, 3.260495, 1.652985], [7.161288, 0.829328, 2.5339], [5.372776, 2.420047, 3.069686], [5.368612, 7.974651, 4.19839], [1.805026, 2.460924, 12.989927], [7.144668, 4.030241, 12.431562], [7.145333, 1.619857, 11.560126], [1.778189, 3.252671, 10.704942], [5.36084, 0.838107, 9.966993], [7.147822, 2.44417, 9.154254], [1.781769, 4.050399, 8.32927], [5.361687, 1.636708, 7.594438], [7.148512, 3.275812, 6.748182], [7.150466, 0.842863, 5.869802], [5.361123, 2.427819, 5.328321], [1.913249, 4.807297, 14.076754], [3.557687, 6.508895, 15.264746], [1.802836, 8.146936, 15.869251], [1.778777, 5.660128, 16.73388], [3.555493, 7.309661, 17.56531], [5.374139, 4.018109, 0.070178], [7.163096, 5.612116, 0.815478], [1.79533, 7.261265, 1.659561], [1.792861, 4.822621, 2.531954], [7.168006, 6.411987, 3.081106], [7.155093, 3.974517, 4.201109], [3.567461, 6.464823, 12.98288], [1.781302, 8.060332, 12.425183], [1.777294, 5.617279, 11.547109], [3.570085, 7.251752, 10.710175], [7.146674, 4.837635, 9.963007], [1.781052, 6.447825, 9.147161], [3.571948, 8.05012, 8.334298], [7.148391, 5.634702, 7.594977], [1.784161, 7.277635, 6.748798], [1.784765, 4.846746, 5.860239], [7.14842, 6.431504, 5.33642]]}}, {"cell": "Σ5(210) tilt boundary with one Se", "site": "in place of one Cu, 0.1 Å from site 3, 12 neighbours at 2.65–2.81 Å and the next at 3.58", "energy_from_the_grain_eV": -0.779, "k_mesh": [5, 4, 2], "energy_eV": -582388.0939971755, "stress_GPa": [[0.7379, -0.0175, -0.0509], [-0.0175, 1.1867, 0.0299], [-0.0509, 0.0299, -1.0832]], "total_site_moment_bohr_magnetons": 0.0, "start_made_by": "relaxation in the learned potential PET-OMat", "start_angstrom": {"symbols": ["Cu", "Cu", "Cu", "Cu", "Cu", "Cu", "Cu", "Cu", "Cu", "Cu", "Cu", "Cu", "Cu", "Cu", "Cu", "Cu", "Cu", "Cu", "Cu", "Cu", "Cu", "Cu", "Cu", "Cu", "Cu", "Cu", "Cu", "Cu", "Cu", "Cu", "Cu", "Cu", "Cu", "Cu", "Cu", "Cu", "Cu", "Cu", "Cu", "Cu", "Cu", "Cu", "Cu", "Cu", "Cu", "Cu", "Cu", "Cu", "Cu", "Cu", "Cu", "Cu", "Cu", "Cu", "Cu", "Cu", "Cu", "Cu", "Cu", "Cu", "Cu", "Cu", "Cu", "Cu", "Cu", "Cu", "Cu", "Cu", "Cu", "Cu", "Cu", "Cu", "Cu", "Cu", "Cu", "Cu", "Se", "Cu", "Cu", "Cu", "Cu", "Cu", "Cu", "Cu", "Cu", "Cu", "Cu", "Cu"], "cell": [[7.1536, 0.0, 0.0], [0.0, 7.997968, 0.0], [1.758593, 0.866447, 18.300013]], "positions": [[3.561726, 0.936763, 14.141364], [5.347602, 2.497596, 15.263773], [3.559681, 4.086906, 15.786444], [3.559141, 1.652072, 16.683852], [5.346225, 3.30019, 17.518883], [7.164292, 0.01999, -0.005704], [1.803622, 1.597466, 0.760511], [3.585576, 3.234802, 1.594966], [3.584911, 0.803568, 2.504345], [1.822797, 2.377833, 3.044258], [1.786824, 7.982319, 4.192041], [5.354309, 2.475176, 13.007226], [3.566803, 4.063962, 12.484566], [3.56771, 1.626045, 11.593258], [5.355932, 3.272409, 10.753461], [1.781386, 0.854176, 10.006137], [3.569316, 2.455402, 9.199334], [5.35379, 4.061435, 8.389518], [1.788217, 1.644069, 7.627976], [3.571431, 3.274257, 6.792242], [3.571768, 0.848804, 5.866339], [1.799948, 2.425772, 5.348111], [5.351187, 4.941716, 14.136378], [7.136082, 6.502799, 15.26604], [5.348169, 8.087829, 15.797517], [5.346996, 5.651977, 16.678521], [7.13229, 7.306735, 17.530875], [1.801702, 4.014086, -0.028634], [3.5868, 5.606416, 0.758661], [5.368054, 7.253935, 1.61406], [5.335599, 4.815477, 2.409066], [3.586084, 6.398263, 3.057301], [3.578618, 3.995424, 4.19309], [7.143478, 6.475668, 13.004662], [5.355172, 8.061599, 12.485979], [5.356261, 5.629813, 11.5846], [7.144984, 7.270662, 10.742491], [3.568742, 4.856191, 10.006172], [5.356208, 6.463284, 9.184795], [7.147238, 8.06485, 8.369705], [3.57051, 5.654548, 7.626919], [5.351745, 7.293119, 6.775622], [5.328726, 4.858504, 5.964162], [3.572067, 6.438485, 5.331239], [7.142281, 0.938117, 14.141002], [1.770502, 2.49736, 15.262863], [7.136195, 4.087175, 15.785544], [7.134706, 1.652371, 16.684178], [1.769346, 3.297327, 17.513762], [3.587175, 0.021703, -0.004693], [5.369969, 1.597636, 0.760788], [7.163275, 3.211976, 1.549289], [7.161522, 0.799353, 2.483335], [5.348603, 2.378263, 3.044447], [5.370532, 7.982596, 4.192445], [1.779784, 2.474792, 13.006512], [7.1432, 4.063414, 12.489516], [7.144127, 1.625915, 11.594353], [1.780605, 3.27237, 10.752893], [5.356312, 0.854118, 10.006321], [7.146165, 2.451029, 9.207894], [1.786194, 4.061984, 8.388857], [5.352474, 1.643704, 7.628229], [7.147384, 3.250962, 6.850149], [7.149814, 0.841623, 5.896136], [5.343172, 2.42346, 5.348576], [1.77604, 4.941535, 14.133194], [3.55845, 6.503018, 15.266175], [1.770788, 8.086294, 15.805221], [1.770061, 5.651076, 16.677362], [3.560384, 7.306933, 17.530844], [5.372912, 4.013838, -0.028926], [7.163741, 5.605222, 0.755501], [1.804258, 7.253863, 1.614543], [1.834453, 4.815472, 2.411037], [7.162409, 6.427225, 3.043102], [7.152016, 4.033734, 4.171913], [3.567327, 6.474345, 13.004886], [1.777962, 8.060813, 12.483766], [1.77893, 5.629774, 11.584547], [3.568659, 7.272794, 10.745521], [7.145679, 4.853876, 10.007749], [1.782501, 6.463341, 9.184864], [3.57022, 8.066629, 8.368567], [7.146909, 5.651574, 7.629666], [1.791067, 7.292668, 6.77577], [1.815547, 4.858992, 5.963236], [7.14884, 6.471018, 5.348654]]}, "relaxed_by_dft_angstrom": {"symbols": ["Cu", "Cu", "Cu", "Cu", "Cu", "Cu", "Cu", "Cu", "Cu", "Cu", "Cu", "Cu", "Cu", "Cu", "Cu", "Cu", "Cu", "Cu", "Cu", "Cu", "Cu", "Cu", "Cu", "Cu", "Cu", "Cu", "Cu", "Cu", "Cu", "Cu", "Cu", "Cu", "Cu", "Cu", "Cu", "Cu", "Cu", "Cu", "Cu", "Cu", "Cu", "Cu", "Cu", "Cu", "Cu", "Cu", "Cu", "Cu", "Cu", "Cu", "Cu", "Cu", "Cu", "Cu", "Cu", "Cu", "Cu", "Cu", "Cu", "Cu", "Cu", "Cu", "Cu", "Cu", "Cu", "Cu", "Cu", "Cu", "Cu", "Cu", "Cu", "Cu", "Cu", "Cu", "Cu", "Cu", "Se", "Cu", "Cu", "Cu", "Cu", "Cu", "Cu", "Cu", "Cu", "Cu", "Cu", "Cu"], "cell": [[7.1536, 0.0, 0.0], [0.0, 7.997968, 0.0], [1.758593, 0.866447, 18.300013]], "positions": [[3.560789, 0.927717, 14.139948], [5.349076, 2.494452, 15.262905], [3.559552, 4.083207, 15.789086], [3.559875, 1.651315, 16.676873], [5.345836, 3.300324, 17.517832], [7.163558, 0.022528, -0.0105], [1.801195, 1.600534, 0.757848], [3.585424, 3.238435, 1.596096], [3.584867, 0.807256, 2.49432], [1.825346, 2.380475, 3.042703], [1.782469, 7.99215, 4.191794], [5.354815, 2.466926, 13.010841], [3.566723, 4.05725, 12.481406], [3.568136, 1.624198, 11.594434], [5.354913, 3.268879, 10.757299], [1.783056, 0.853654, 10.009503], [3.570068, 2.458146, 9.198685], [5.354651, 4.06345, 8.39413], [1.788276, 1.647775, 7.630138], [3.572126, 3.277275, 6.786101], [3.572869, 0.84913, 5.872406], [1.798408, 2.424862, 5.350146], [5.354123, 4.93296, 14.133778], [7.137105, 6.497588, 15.263301], [5.349037, 8.084149, 15.806909], [5.34708, 5.652795, 16.673066], [7.132528, 7.303681, 17.531328], [1.800565, 4.014993, -0.035886], [3.585972, 5.608412, 0.754917], [5.367512, 7.25696, 1.614959], [5.333895, 4.821558, 2.394496], [3.584842, 6.402397, 3.058358], [3.577971, 3.998067, 4.194886], [7.143996, 6.470501, 13.005107], [5.356051, 8.055644, 12.47221], [5.355813, 5.626172, 11.588795], [7.144708, 7.267036, 10.740756], [3.568558, 4.855726, 10.012954], [5.355905, 6.463201, 9.187305], [7.147073, 8.066737, 8.371499], [3.570047, 5.656638, 7.632266], [5.350548, 7.293251, 6.774636], [5.330263, 4.861225, 5.981368], [3.571863, 6.435506, 5.330775], [7.142568, 0.929884, 14.141855], [1.767665, 2.494156, 15.259209], [7.135795, 4.08413, 15.799418], [7.133392, 1.649458, 16.681298], [1.769522, 3.295083, 17.508694], [3.586731, 0.025393, -0.005627], [5.370825, 1.602582, 0.75832], [7.163085, 3.215602, 1.54113], [7.160613, 0.805943, 2.460149], [5.34552, 2.381443, 3.04327], [5.374037, 7.991538, 4.192733], [1.780188, 2.469471, 13.006854], [7.144006, 4.056486, 12.481324], [7.144334, 1.624705, 11.596938], [1.782675, 3.269544, 10.753636], [5.354737, 0.854114, 10.00752], [7.146437, 2.450472, 9.213257], [1.786349, 4.062857, 8.391157], [5.353526, 1.647932, 7.629343], [7.148308, 3.252805, 6.861432], [7.14959, 0.842742, 5.919342], [5.346097, 2.424127, 5.350556], [1.772288, 4.9345, 14.134115], [3.558006, 6.49917, 15.263119], [1.770394, 8.082063, 15.816117], [1.770021, 5.650604, 16.674657], [3.560121, 7.306031, 17.529902], [5.373595, 4.015675, -0.030891], [7.163995, 5.609523, 0.755185], [1.803846, 7.256788, 1.614996], [1.835912, 4.820455, 2.39358], [7.162555, 6.438548, 3.044033], [7.153828, 4.040765, 4.161767], [3.566364, 6.468109, 13.00498], [1.777108, 8.054808, 12.47407], [1.779109, 5.626755, 11.589134], [3.568791, 7.269748, 10.745299], [7.145999, 4.853418, 10.013542], [1.782702, 6.463094, 9.1872], [3.570408, 8.069463, 8.36729], [7.147235, 5.655836, 7.633758], [1.792427, 7.293504, 6.774298], [1.81446, 4.861413, 5.981519], [7.149562, 6.477804, 5.350456]]}}, {"cell": "Σ5(210) tilt boundary with one Se", "site": "in place of one Cu, 0.4 Å from site 2, 12 neighbours at 2.47–3.09 Å and the next at 3.40", "energy_from_the_grain_eV": -0.58, "k_mesh": [5, 4, 2], "energy_eV": -582387.9011930936, "stress_GPa": [[0.7069, -0.0143, -0.0523], [-0.0143, 1.1776, 0.206], [-0.0523, 0.206, -0.9587]], "total_site_moment_bohr_magnetons": 0.0, "start_made_by": "relaxation in the learned potential PET-OMat", "start_angstrom": {"symbols": ["Cu", "Cu", "Cu", "Cu", "Cu", "Cu", "Cu", "Cu", "Cu", "Cu", "Cu", "Cu", "Cu", "Cu", "Cu", "Cu", "Cu", "Cu", "Cu", "Cu", "Cu", "Cu", "Cu", "Cu", "Cu", "Cu", "Cu", "Cu", "Cu", "Cu", "Cu", "Cu", "Cu", "Cu", "Cu", "Cu", "Cu", "Cu", "Cu", "Cu", "Cu", "Cu", "Cu", "Cu", "Cu", "Cu", "Cu", "Cu", "Cu", "Cu", "Cu", "Cu", "Se", "Cu", "Cu", "Cu", "Cu", "Cu", "Cu", "Cu", "Cu", "Cu", "Cu", "Cu", "Cu", "Cu", "Cu", "Cu", "Cu", "Cu", "Cu", "Cu", "Cu", "Cu", "Cu", "Cu", "Cu", "Cu", "Cu", "Cu", "Cu", "Cu", "Cu", "Cu", "Cu", "Cu", "Cu", "Cu"], "cell": [[7.1536, 0.0, 0.0], [0.0, 7.997968, 0.0], [1.758593, 0.866447, 18.300013]], "positions": [[3.566064, 0.954203, 14.128089], [5.346306, 2.534471, 15.249932], [3.560362, 4.124528, 15.78697], [3.559542, 1.684527, 16.670799], [5.345138, 3.344756, 17.505561], [7.162875, 0.052815, -0.053311], [1.812814, 1.643469, 0.732025], [3.584455, 3.271459, 1.598363], [3.584034, 0.825101, 2.468139], [1.820768, 2.447512, 3.041739], [1.894509, 7.920238, 4.281553], [5.355806, 2.463183, 12.989481], [3.567181, 4.049653, 12.482311], [3.567685, 1.615483, 11.573319], [5.357146, 3.255252, 10.729899], [1.780498, 0.836229, 9.995282], [3.57027, 2.439287, 9.16872], [5.362064, 4.041664, 8.357305], [1.783567, 1.622443, 7.612475], [3.572049, 3.270714, 6.768945], [3.57304, 0.826176, 5.936395], [1.793019, 2.418905, 5.335076], [5.352815, 4.952921, 14.128489], [7.128673, 6.533417, 15.256468], [5.347326, 8.122122, 15.793237], [5.34595, 5.689287, 16.683898], [7.13096, 7.335829, 17.51919], [1.801585, 4.052697, -0.010148], [3.585305, 5.637877, 0.767517], [5.378579, 7.253248, 1.590923], [5.344669, 4.825003, 2.489367], [3.583831, 6.419739, 3.055539], [3.579012, 3.955312, 4.187729], [7.145817, 6.46192, 12.996876], [5.355555, 8.048849, 12.47984], [5.356341, 5.610939, 11.58135], [7.146223, 7.254108, 10.740062], [3.569777, 4.832071, 9.998566], [5.358532, 6.432341, 9.186404], [7.148077, 8.035891, 8.371966], [3.571498, 5.615488, 7.621691], [5.357268, 7.243947, 6.795159], [5.360124, 4.822799, 5.87157], [3.574266, 6.391288, 5.342896], [7.137546, 0.954836, 14.128461], [1.769726, 2.537152, 15.256347], [7.134092, 4.124155, 15.788413], [7.132437, 1.684536, 16.671076], [1.768381, 3.346031, 17.521981], [3.586378, 0.050898, -0.008934], [5.358708, 1.643994, 0.73264], [7.161485, 3.320671, 1.600531], [7.157239, 0.77272, 2.877833], [5.346185, 2.449667, 3.042599], [5.260405, 7.923731, 4.284144], [1.779435, 2.463363, 12.993916], [7.143957, 4.049165, 12.479937], [7.145885, 1.615378, 11.575412], [1.78191, 3.254797, 10.73215], [5.359148, 0.836449, 9.995878], [7.147687, 2.439296, 9.171057], [1.780836, 4.041154, 8.357984], [5.359928, 1.623023, 7.613407], [7.149483, 3.264957, 6.758188], [7.150094, 0.824874, 5.93675], [5.352369, 2.418429, 5.335907], [1.774024, 4.950001, 14.131521], [3.564242, 6.53358, 15.257946], [1.770392, 8.116963, 15.769033], [1.769046, 5.687379, 16.669417], [3.559185, 7.336103, 17.519593], [5.370548, 4.052877, -0.009822], [7.162699, 5.633536, 0.743605], [1.790948, 7.253352, 1.590901], [1.822266, 4.824536, 2.490344], [7.161048, 6.310613, 3.065963], [7.154787, 4.016721, 4.203811], [3.566225, 6.461679, 12.999085], [1.778834, 8.05034, 12.48029], [1.780281, 5.610517, 11.581448], [3.569371, 7.253329, 10.743279], [7.146742, 4.832332, 9.99985], [1.782649, 6.432368, 9.186563], [3.571202, 8.035877, 8.379939], [7.148897, 5.615839, 7.624044], [1.787641, 7.243394, 6.794284], [1.787421, 4.823691, 5.870112], [7.149048, 6.410203, 5.357182]]}, "relaxed_by_dft_angstrom": {"symbols": ["Cu", "Cu", "Cu", "Cu", "Cu", "Cu", "Cu", "Cu", "Cu", "Cu", "Cu", "Cu", "Cu", "Cu", "Cu", "Cu", "Cu", "Cu", "Cu", "Cu", "Cu", "Cu", "Cu", "Cu", "Cu", "Cu", "Cu", "Cu", "Cu", "Cu", "Cu", "Cu", "Cu", "Cu", "Cu", "Cu", "Cu", "Cu", "Cu", "Cu", "Cu", "Cu", "Cu", "Cu", "Cu", "Cu", "Cu", "Cu", "Cu", "Cu", "Cu", "Cu", "Se", "Cu", "Cu", "Cu", "Cu", "Cu", "Cu", "Cu", "Cu", "Cu", "Cu", "Cu", "Cu", "Cu", "Cu", "Cu", "Cu", "Cu", "Cu", "Cu", "Cu", "Cu", "Cu", "Cu", "Cu", "Cu", "Cu", "Cu", "Cu", "Cu", "Cu", "Cu", "Cu", "Cu", "Cu", "Cu"], "cell": [[7.1536, 0.0, 0.0], [0.0, 7.997968, 0.0], [1.758593, 0.866447, 18.300013]], "positions": [[3.566225, 0.946655, 14.124842], [5.347701, 2.528701, 15.248218], [3.560436, 4.119273, 15.796551], [3.55938, 1.681075, 16.666455], [5.347048, 3.343171, 17.503333], [7.162647, 0.050735, -0.066373], [1.810036, 1.646517, 0.725437], [3.584045, 3.269732, 1.59499], [3.58297, 0.826083, 2.449769], [1.830022, 2.45454, 3.043059], [1.907818, 7.924373, 4.291151], [5.356046, 2.46207, 12.990746], [3.566777, 4.045653, 12.469224], [3.566736, 1.614893, 11.574596], [5.355588, 3.251334, 10.728279], [1.779949, 0.834805, 9.995343], [3.569338, 2.436738, 9.168852], [5.362952, 4.042506, 8.360187], [1.781595, 1.623722, 7.611001], [3.572683, 3.27643, 6.772713], [3.573125, 0.833103, 5.946417], [1.798676, 2.425316, 5.337675], [5.353978, 4.944572, 14.124568], [7.12654, 6.524243, 15.253745], [5.347716, 8.116655, 15.799701], [5.346455, 5.685812, 16.681901], [7.130813, 7.333644, 17.51543], [1.799841, 4.052692, -0.010698], [3.585127, 5.639361, 0.766276], [5.38104, 7.2545, 1.58647], [5.345362, 4.832739, 2.479679], [3.580739, 6.427109, 3.052836], [3.576681, 3.967486, 4.192295], [7.144632, 6.463868, 12.99766], [5.356511, 8.048691, 12.469353], [5.356688, 5.610786, 11.582351], [7.146722, 7.2516, 10.736361], [3.569334, 4.83229, 10.001405], [5.357589, 6.433408, 9.186801], [7.147861, 8.038136, 8.366814], [3.571654, 5.619282, 7.625127], [5.359079, 7.244162, 6.791252], [5.365418, 4.825205, 5.8849], [3.574045, 6.38404, 5.341215], [7.137097, 0.94663, 14.129188], [1.769473, 2.531005, 15.253102], [7.135015, 4.118287, 15.798018], [7.132964, 1.681299, 16.669398], [1.768626, 3.344591, 17.518623], [3.586642, 0.05621, -0.008438], [5.362922, 1.646356, 0.728734], [7.16108, 3.326172, 1.601274], [7.152444, 0.786755, 2.930815], [5.334295, 2.458787, 3.045578], [5.246234, 7.921814, 4.292692], [1.779129, 2.460132, 12.994245], [7.144522, 4.046287, 12.464515], [7.146715, 1.613849, 11.580028], [1.782504, 3.252827, 10.731989], [5.359436, 0.834923, 9.998026], [7.14837, 2.438684, 9.175851], [1.779549, 4.041522, 8.360339], [5.362052, 1.624233, 7.613776], [7.149502, 3.264777, 6.76334], [7.151089, 0.82809, 5.931824], [5.348125, 2.424805, 5.339425], [1.772854, 4.942598, 14.129528], [3.56676, 6.52613, 15.254815], [1.770413, 8.109314, 15.770499], [1.76896, 5.684775, 16.66333], [3.558977, 7.333652, 17.516071], [5.372484, 4.053203, -0.008727], [7.161446, 5.635244, 0.738191], [1.787509, 7.256428, 1.585427], [1.82011, 4.830744, 2.474172], [7.162296, 6.310619, 3.066848], [7.156956, 4.027531, 4.208717], [3.568222, 6.459961, 12.999763], [1.778409, 8.047625, 12.468864], [1.780397, 5.609842, 11.587143], [3.56929, 7.252297, 10.743472], [7.147269, 4.832986, 10.00192], [1.783875, 6.432597, 9.18834], [3.571928, 8.03662, 8.378361], [7.14903, 5.619462, 7.62854], [1.787065, 7.24406, 6.79234], [1.783446, 4.825065, 5.886359], [7.151084, 6.407173, 5.357499]]}}, {"cell": "clean Σ9(221) tilt boundary", "dft_version": "0.2.0", "k_mesh": [4, 4, 2], "energy_eV": -636592.3994712739, "stress_GPa": [[0.9708, -0.0, -0.0], [-0.0, -0.3315, -0.0619], [-0.0, -0.0619, -0.0917]], "total_site_moment_bohr_magnetons": 0.0, "start_made_by": "relaxation in the learned potential PET-OMat", "start_angstrom": {"symbols": ["Cu", "Cu", "Cu", "Cu", "Cu", "Cu", "Cu", "Cu", "Cu", "Cu", "Cu", "Cu", "Cu", "Cu", "Cu", "Cu", "Cu", "Cu", "Cu", "Cu", "Cu", "Cu", "Cu", "Cu", "Cu", "Cu", "Cu", "Cu", "Cu", "Cu", "Cu", "Cu", "Cu", "Cu", "Cu", "Cu", "Cu", "Cu", "Cu", "Cu", "Cu", "Cu", "Cu", "Cu", "Cu", "Cu", "Cu", "Cu", "Cu", "Cu", "Cu", "Cu", "Cu", "Cu", "Cu", "Cu", "Cu", "Cu", "Cu", "Cu", "Cu", "Cu", "Cu", "Cu", "Cu", "Cu", "Cu", "Cu", "Cu", "Cu", "Cu", "Cu", "Cu", "Cu", "Cu", "Cu", "Cu", "Cu", "Cu", "Cu", "Cu", "Cu", "Cu", "Cu", "Cu", "Cu", "Cu", "Cu", "Cu", "Cu", "Cu", "Cu", "Cu", "Cu", "Cu", "Cu"], "cell": [[7.587539, -0.0, -0.0], [-0.0, 7.587539, -0.0], [-0.0, 2.402721, 19.598203]], "positions": [[5.68812, 9.375625, 15.15162], [6.95271, 3.921961, 15.783178], [5.68812, 6.052104, 16.300645], [6.95271, 8.132839, 16.919518], [5.68812, 2.650113, 17.546011], [6.95271, 4.77967, 18.116128], [5.68812, 6.873918, 18.711357], [6.95271, 8.972831, 19.317715], [0.629761, 1.107482, 0.306869], [1.894351, 3.206395, 0.913228], [0.629761, 5.300643, 1.508456], [1.894351, 7.430201, 2.078573], [0.629761, 1.947474, 2.705067], [1.894351, 4.02821, 3.323939], [0.629761, 6.158352, 3.841406], [1.894351, 0.704688, 4.472964], [6.95271, 7.332763, 14.467547], [6.95271, 3.095107, 13.490438], [5.68812, 5.159107, 13.942937], [0.629761, 6.926762, 12.363475], [6.95271, 8.973816, 11.868933], [0.629761, 3.618457, 11.425226], [6.95271, 5.651525, 10.679329], [0.629761, 7.741264, 10.023437], [6.95271, 2.33905, 9.601147], [0.629761, 4.428788, 8.945255], [6.95271, 6.461857, 8.199358], [0.629761, 1.106497, 7.755652], [6.95271, 3.153552, 7.26111], [1.894351, 4.921206, 5.681647], [0.629761, 6.985206, 6.134146], [0.629761, 2.74755, 5.157038], [0.629761, 9.375625, 15.15162], [1.894351, 3.921961, 15.783178], [0.629761, 6.052104, 16.300645], [1.894351, 8.132839, 16.919518], [0.629761, 2.650113, 17.546011], [1.894351, 4.77967, 18.116128], [0.629761, 6.873918, 18.711357], [1.894351, 8.972831, 19.317715], [3.15894, 1.107482, 0.306869], [4.42353, 3.206395, 0.913228], [3.15894, 5.300643, 1.508456], [4.42353, 7.430201, 2.078573], [3.15894, 1.947474, 2.705067], [4.42353, 4.02821, 3.323939], [3.15894, 6.158352, 3.841406], [4.42353, 0.704688, 4.472964], [1.894351, 7.332763, 14.467547], [1.894351, 3.095107, 13.490438], [0.629761, 5.159107, 13.942937], [3.15894, 6.926762, 12.363475], [1.894351, 8.973816, 11.868933], [3.15894, 3.618457, 11.425226], [1.894351, 5.651525, 10.679329], [3.15894, 7.741264, 10.023437], [1.894351, 2.33905, 9.601147], [3.15894, 4.428788, 8.945255], [1.894351, 6.461857, 8.199358], [3.15894, 1.106497, 7.755652], [1.894351, 3.153552, 7.26111], [4.42353, 4.921206, 5.681647], [3.15894, 6.985206, 6.134146], [3.15894, 2.74755, 5.157038], [3.15894, 9.375625, 15.15162], [4.42353, 3.921961, 15.783178], [3.15894, 6.052104, 16.300645], [4.42353, 8.132839, 16.919518], [3.15894, 2.650113, 17.546011], [4.42353, 4.77967, 18.116128], [3.15894, 6.873918, 18.711357], [4.42353, 8.972831, 19.317715], [5.68812, 1.107482, 0.306869], [6.95271, 3.206395, 0.913228], [5.68812, 5.300643, 1.508456], [6.95271, 7.430201, 2.078573], [5.68812, 1.947474, 2.705067], [6.95271, 4.02821, 3.323939], [5.68812, 6.158352, 3.841406], [6.95271, 0.704688, 4.472964], [4.42353, 7.332763, 14.467547], [4.42353, 3.095107, 13.490438], [3.15894, 5.159107, 13.942937], [5.68812, 6.926762, 12.363475], [4.42353, 8.973816, 11.868933], [5.68812, 3.618457, 11.425226], [4.42353, 5.651525, 10.679329], [5.68812, 7.741264, 10.023437], [4.42353, 2.33905, 9.601147], [5.68812, 4.428788, 8.945255], [4.42353, 6.461857, 8.199358], [5.68812, 1.106497, 7.755652], [4.42353, 3.153552, 7.26111], [6.95271, 4.921206, 5.681647], [5.68812, 6.985206, 6.134146], [5.68812, 2.74755, 5.157038]]}, "relaxed_by_dft_angstrom": {"symbols": ["Cu", "Cu", "Cu", "Cu", "Cu", "Cu", "Cu", "Cu", "Cu", "Cu", "Cu", "Cu", "Cu", "Cu", "Cu", "Cu", "Cu", "Cu", "Cu", "Cu", "Cu", "Cu", "Cu", "Cu", "Cu", "Cu", "Cu", "Cu", "Cu", "Cu", "Cu", "Cu", "Cu", "Cu", "Cu", "Cu", "Cu", "Cu", "Cu", "Cu", "Cu", "Cu", "Cu", "Cu", "Cu", "Cu", "Cu", "Cu", "Cu", "Cu", "Cu", "Cu", "Cu", "Cu", "Cu", "Cu", "Cu", "Cu", "Cu", "Cu", "Cu", "Cu", "Cu", "Cu", "Cu", "Cu", "Cu", "Cu", "Cu", "Cu", "Cu", "Cu", "Cu", "Cu", "Cu", "Cu", "Cu", "Cu", "Cu", "Cu", "Cu", "Cu", "Cu", "Cu", "Cu", "Cu", "Cu", "Cu", "Cu", "Cu", "Cu", "Cu", "Cu", "Cu", "Cu", "Cu"], "cell": [[7.587539, 0.0, 0.0], [0.0, 7.587539, 0.0], [0.0, 2.402721, 19.598203]], "positions": [[5.68812, 9.375625, 15.15162], [6.95271, 3.921961, 15.783178], [5.68812, 6.052104, 16.300645], [6.95271, 8.132839, 16.919518], [5.68812, 2.650113, 17.546011], [6.95271, 4.77967, 18.116128], [5.68812, 6.873918, 18.711357], [6.95271, 8.972831, 19.317715], [0.629761, 1.107482, 0.306869], [1.894351, 3.206395, 0.913228], [0.629761, 5.300643, 1.508456], [1.894351, 7.430201, 2.078573], [0.629761, 1.947474, 2.705067], [1.894351, 4.02821, 3.323939], [0.629761, 6.158352, 3.841406], [1.894351, 0.704688, 4.472964], [6.95271, 7.332763, 14.467547], [6.95271, 3.095107, 13.490438], [5.68812, 5.159107, 13.942937], [0.629761, 6.926762, 12.363475], [6.95271, 8.973816, 11.868933], [0.629761, 3.618457, 11.425226], [6.95271, 5.651525, 10.679329], [0.629761, 7.741264, 10.023437], [6.95271, 2.33905, 9.601147], [0.629761, 4.428788, 8.945255], [6.95271, 6.461857, 8.199358], [0.629761, 1.106497, 7.755652], [6.95271, 3.153552, 7.26111], [1.894351, 4.921206, 5.681647], [0.629761, 6.985206, 6.134146], [0.629761, 2.74755, 5.157038], [0.629761, 9.375625, 15.15162], [1.894351, 3.921961, 15.783178], [0.629761, 6.052104, 16.300645], [1.894351, 8.132839, 16.919518], [0.629761, 2.650113, 17.546011], [1.894351, 4.77967, 18.116128], [0.629761, 6.873918, 18.711357], [1.894351, 8.972831, 19.317715], [3.15894, 1.107482, 0.306869], [4.42353, 3.206395, 0.913228], [3.15894, 5.300643, 1.508456], [4.42353, 7.430201, 2.078573], [3.15894, 1.947474, 2.705067], [4.42353, 4.02821, 3.323939], [3.15894, 6.158352, 3.841406], [4.42353, 0.704688, 4.472964], [1.894351, 7.332763, 14.467547], [1.894351, 3.095107, 13.490438], [0.629761, 5.159107, 13.942937], [3.15894, 6.926762, 12.363475], [1.894351, 8.973816, 11.868933], [3.15894, 3.618457, 11.425226], [1.894351, 5.651525, 10.679329], [3.15894, 7.741264, 10.023437], [1.894351, 2.33905, 9.601147], [3.15894, 4.428788, 8.945255], [1.894351, 6.461857, 8.199358], [3.15894, 1.106497, 7.755652], [1.894351, 3.153552, 7.26111], [4.42353, 4.921206, 5.681647], [3.15894, 6.985206, 6.134146], [3.15894, 2.74755, 5.157038], [3.15894, 9.375625, 15.15162], [4.42353, 3.921961, 15.783178], [3.15894, 6.052104, 16.300645], [4.42353, 8.132839, 16.919518], [3.15894, 2.650113, 17.546011], [4.42353, 4.77967, 18.116128], [3.15894, 6.873918, 18.711357], [4.42353, 8.972831, 19.317715], [5.68812, 1.107482, 0.306869], [6.95271, 3.206395, 0.913228], [5.68812, 5.300643, 1.508456], [6.95271, 7.430201, 2.078573], [5.68812, 1.947474, 2.705067], [6.95271, 4.02821, 3.323939], [5.68812, 6.158352, 3.841406], [6.95271, 0.704688, 4.472964], [4.42353, 7.332763, 14.467547], [4.42353, 3.095107, 13.490438], [3.15894, 5.159107, 13.942937], [5.68812, 6.926762, 12.363475], [4.42353, 8.973816, 11.868933], [5.68812, 3.618457, 11.425226], [4.42353, 5.651525, 10.679329], [5.68812, 7.741264, 10.023437], [4.42353, 2.33905, 9.601147], [5.68812, 4.428788, 8.945255], [4.42353, 6.461857, 8.199358], [5.68812, 1.106497, 7.755652], [4.42353, 3.153552, 7.26111], [6.95271, 4.921206, 5.681647], [5.68812, 6.985206, 6.134146], [5.68812, 2.74755, 5.157038]]}}, {"cell": "Σ9(221) tilt boundary with one Se", "site": "in place of one Cu, 0.1 Å from site 2, with like sites only 2.53 Å apart, 10 neighbours at 2.44–2.62 Å and the next at 3.51", "energy_from_the_grain_eV": -0.652, "k_mesh": [4, 4, 2], "energy_eV": -635439.1465418467, "stress_GPa": [[-0.0308, -0.0, -0.0], [-0.0, -1.16, 0.0397], [-0.0, 0.0397, -1.4758]], "total_site_moment_bohr_magnetons": 0.0, "start_made_by": "relaxation in the learned potential PET-OMat", "start_angstrom": {"symbols": ["Cu", "Cu", "Cu", "Cu", "Cu", "Cu", "Cu", "Cu", "Cu", "Cu", "Cu", "Cu", "Cu", "Cu", "Cu", "Cu", "Cu", "Cu", "Cu", "Cu", "Cu", "Cu", "Cu", "Cu", "Cu", "Cu", "Cu", "Cu", "Cu", "Cu", "Cu", "Cu", "Cu", "Cu", "Cu", "Cu", "Cu", "Cu", "Cu", "Cu", "Cu", "Cu", "Cu", "Cu", "Cu", "Cu", "Cu", "Cu", "Cu", "Cu", "Cu", "Cu", "Cu", "Cu", "Cu", "Cu", "Cu", "Cu", "Cu", "Cu", "Se", "Cu", "Cu", "Cu", "Cu", "Cu", "Cu", "Cu", "Cu", "Cu", "Cu", "Cu", "Cu", "Cu", "Cu", "Cu", "Cu", "Cu", "Cu", "Cu", "Cu", "Cu", "Cu", "Cu", "Cu", "Cu", "Cu", "Cu", "Cu", "Cu", "Cu", "Cu", "Cu", "Cu", "Cu", "Cu"], "cell": [[7.587539, 0.0, 0.0], [0.0, 7.587539, 0.0], [0.0, 2.402721, 19.598203]], "positions": [[5.689064, 9.378454, 15.164086], [6.95295, 3.926787, 15.795147], [5.689064, 6.058095, 16.30534], [6.953442, 8.138714, 16.921801], [5.689064, 2.658254, 17.547847], [6.95331, 4.788077, 18.117064], [5.689064, 6.883003, 18.70736], [6.951914, 8.982865, 19.309787], [0.630429, 1.116549, 0.300062], [1.895295, 3.215282, 0.893431], [0.629606, 5.31689, 1.486683], [1.895295, 7.434554, 2.060215], [0.629486, 1.954744, 2.684172], [1.895295, 4.046555, 3.268363], [0.627181, 6.170365, 3.829214], [1.895295, 0.702694, 4.441495], [6.9506, 7.33714, 14.476121], [6.952614, 3.095033, 13.512963], [5.689064, 5.15739, 13.957189], [0.62373, 6.905517, 12.388136], [6.951521, 8.962929, 11.907977], [0.627537, 3.616947, 11.463443], [6.953104, 5.639619, 10.694084], [0.624211, 7.729705, 10.072298], [6.940371, 2.338616, 9.645123], [0.621101, 4.427735, 8.991815], [6.956395, 6.458197, 8.207164], [0.603312, 1.079777, 7.817807], [6.90365, 3.149193, 7.252437], [1.895295, 4.945618, 5.602519], [0.635336, 6.995846, 6.139579], [0.599316, 2.770803, 5.068466], [0.631029, 9.376772, 15.159747], [1.895295, 3.926968, 15.798652], [0.63034, 6.059647, 16.304284], [1.895295, 8.138451, 16.91947], [0.62986, 2.656749, 17.546895], [1.895295, 4.787798, 18.114437], [0.630247, 6.882941, 18.704207], [1.895295, 8.981882, 19.304336], [3.16016, 1.116549, 0.300062], [4.424465, 3.217987, 0.901667], [3.160984, 5.31689, 1.486683], [4.422844, 7.439656, 2.067286], [3.161103, 1.954744, 2.684172], [4.42653, 4.053524, 3.294192], [3.163409, 6.170365, 3.829214], [4.423581, 0.709866, 4.460805], [1.895295, 7.33783, 14.474066], [1.895295, 3.106044, 13.517315], [0.62952, 5.155589, 13.965109], [3.16686, 6.905517, 12.388136], [1.895295, 8.946338, 11.953415], [3.163053, 3.616947, 11.463443], [1.895295, 5.641926, 10.714823], [3.166378, 7.729705, 10.072298], [1.895295, 2.303584, 9.720428], [3.169489, 4.427735, 8.991815], [1.895295, 6.498639, 8.242802], [3.187277, 1.079777, 7.817807], [1.895295, 3.138517, 7.228965], [4.446499, 4.945535, 5.660519], [3.155253, 6.995846, 6.139579], [3.191274, 2.770803, 5.068466], [3.15956, 9.376772, 15.159747], [4.425178, 3.926787, 15.795147], [3.160249, 6.059647, 16.304284], [4.424686, 8.138714, 16.921801], [3.16073, 2.656749, 17.546895], [4.424819, 4.788077, 18.117064], [3.160342, 6.882941, 18.704207], [4.426214, 8.982865, 19.309787], [5.689064, 1.116197, 0.30364], [6.953664, 3.217987, 0.901667], [5.689064, 5.314352, 1.496085], [6.955284, 7.439656, 2.067286], [5.689064, 1.958374, 2.688599], [6.951599, 4.053524, 3.294192], [5.689064, 6.185533, 3.827126], [6.954548, 0.709866, 4.460805], [4.427528, 7.33714, 14.476121], [4.425515, 3.095033, 13.512963], [3.161069, 5.155589, 13.965109], [5.689064, 6.908633, 12.373718], [4.426608, 8.962929, 11.907977], [5.689064, 3.620478, 11.460061], [4.425025, 5.639619, 10.694084], [5.689064, 7.730566, 10.054488], [4.437758, 2.338616, 9.645123], [5.689064, 4.433537, 8.95699], [4.421734, 6.458197, 8.207164], [5.689064, 1.090491, 7.80443], [4.474478, 3.149193, 7.252437], [6.931629, 4.945535, 5.660519], [5.689064, 7.015725, 6.137551], [5.689064, 2.766699, 5.117475]]}, "relaxed_by_dft_angstrom": {"symbols": ["Cu", "Cu", "Cu", "Cu", "Cu", "Cu", "Cu", "Cu", "Cu", "Cu", "Cu", "Cu", "Cu", "Cu", "Cu", "Cu", "Cu", "Cu", "Cu", "Cu", "Cu", "Cu", "Cu", "Cu", "Cu", "Cu", "Cu", "Cu", "Cu", "Cu", "Cu", "Cu", "Cu", "Cu", "Cu", "Cu", "Cu", "Cu", "Cu", "Cu", "Cu", "Cu", "Cu", "Cu", "Cu", "Cu", "Cu", "Cu", "Cu", "Cu", "Cu", "Cu", "Cu", "Cu", "Cu", "Cu", "Cu", "Cu", "Cu", "Cu", "Se", "Cu", "Cu", "Cu", "Cu", "Cu", "Cu", "Cu", "Cu", "Cu", "Cu", "Cu", "Cu", "Cu", "Cu", "Cu", "Cu", "Cu", "Cu", "Cu", "Cu", "Cu", "Cu", "Cu", "Cu", "Cu", "Cu", "Cu", "Cu", "Cu", "Cu", "Cu", "Cu", "Cu", "Cu", "Cu"], "cell": [[7.587539, 0.0, 0.0], [0.0, 7.587539, 0.0], [0.0, 2.402721, 19.598203]], "positions": [[5.689064, 9.382467, 15.165832], [6.950465, 3.927214, 15.793496], [5.689064, 6.057527, 16.30594], [6.954548, 8.142332, 16.922598], [5.689064, 2.656969, 17.547811], [6.952628, 4.788046, 18.118468], [5.689064, 6.883837, 18.703256], [6.952197, 8.982329, 19.313779], [0.631714, 1.114197, 0.300259], [1.895295, 3.213718, 0.896794], [0.632105, 5.314574, 1.485934], [1.895295, 7.431938, 2.063125], [0.630402, 1.950909, 2.685201], [1.895295, 4.043171, 3.272891], [0.627812, 6.167335, 3.830908], [1.895295, 0.69913, 4.444129], [6.94958, 7.336256, 14.484423], [6.953553, 3.100552, 13.508625], [5.689064, 5.16187, 13.96135], [0.622512, 6.907626, 12.392004], [6.951981, 8.969118, 11.899631], [0.627657, 3.616684, 11.452272], [6.952375, 5.643187, 10.691897], [0.624549, 7.735809, 10.076554], [6.939175, 2.33905, 9.639743], [0.622258, 4.42966, 8.992738], [6.956238, 6.462101, 8.220451], [0.598212, 1.06972, 7.822408], [6.900441, 3.148142, 7.249869], [1.895295, 4.939266, 5.605188], [0.631989, 6.984976, 6.141038], [0.595843, 2.775558, 5.056241], [0.629989, 9.383193, 15.160603], [1.895295, 3.925815, 15.79929], [0.629914, 6.060054, 16.30727], [1.895295, 8.142696, 16.917666], [0.628701, 2.657941, 17.545775], [1.895295, 4.790251, 18.116445], [0.631305, 6.883862, 18.703853], [1.895295, 8.983227, 19.302667], [3.158876, 1.114197, 0.300259], [4.424117, 3.215713, 0.900295], [3.158485, 5.314574, 1.485934], [4.423389, 7.439112, 2.07007], [3.160188, 1.950909, 2.685201], [4.427212, 4.053323, 3.290536], [3.162777, 6.167335, 3.830908], [4.422092, 0.704547, 4.463272], [1.895295, 7.339235, 14.479648], [1.895295, 3.112683, 13.512507], [0.629708, 5.16091, 13.977668], [3.168078, 6.907626, 12.392004], [1.895295, 8.950208, 11.947839], [3.162932, 3.616684, 11.452272], [1.895295, 5.647745, 10.708979], [3.16604, 7.735809, 10.076554], [1.895295, 2.305779, 9.718484], [3.168332, 4.42966, 8.992738], [1.895295, 6.501607, 8.249935], [3.192378, 1.06972, 7.822408], [1.895295, 3.116987, 7.232085], [4.447156, 4.940051, 5.647306], [3.1586, 6.984976, 6.141038], [3.194746, 2.775558, 5.056241], [3.160601, 9.383193, 15.160603], [4.427664, 3.927214, 15.793496], [3.160676, 6.060054, 16.30727], [4.42358, 8.142332, 16.922598], [3.161889, 2.657941, 17.545775], [4.425501, 4.788046, 18.118468], [3.159285, 6.883862, 18.703853], [4.425932, 8.982329, 19.313779], [5.689064, 1.114946, 0.303338], [6.954012, 3.215713, 0.900295], [5.689064, 5.30955, 1.492713], [6.954739, 7.439112, 2.07007], [5.689064, 1.955906, 2.690875], [6.950917, 4.053323, 3.290536], [5.689064, 6.186898, 3.824928], [6.956037, 0.704547, 4.463272], [4.428548, 7.336256, 14.484423], [4.424576, 3.100552, 13.508625], [3.160881, 5.16091, 13.977668], [5.689064, 6.91636, 12.374375], [4.426148, 8.969118, 11.899631], [5.689064, 3.617804, 11.447786], [4.425753, 5.643187, 10.691897], [5.689064, 7.737033, 10.056194], [4.438954, 2.33905, 9.639743], [5.689064, 4.432598, 8.95574], [4.42189, 6.462101, 8.220451], [5.689064, 1.089658, 7.805807], [4.477687, 3.148142, 7.249869], [6.930973, 4.940051, 5.647306], [5.689064, 7.005248, 6.143572], [5.689064, 2.768798, 5.111271]]}}, {"cell": "Σ9(221) tilt boundary with one Se", "site": "in place of one Cu, 0.0 Å from site 1, with like sites only 2.53 Å apart, 10 neighbours at 2.42–2.58 Å and the next at 3.50", "energy_from_the_grain_eV": -0.615, "k_mesh": [4, 4, 2], "energy_eV": -635439.1103336988, "stress_GPa": [[-0.0361, -0.0, -0.0], [-0.0, -1.239, -0.1434], [-0.0, -0.1434, -1.4582]], "total_site_moment_bohr_magnetons": 0.0, "start_made_by": "relaxation in the learned potential PET-OMat", "start_angstrom": {"symbols": ["Cu", "Cu", "Cu", "Cu", "Cu", "Cu", "Cu", "Cu", "Cu", "Cu", "Cu", "Cu", "Cu", "Cu", "Cu", "Cu", "Cu", "Cu", "Cu", "Cu", "Cu", "Cu", "Cu", "Cu", "Cu", "Cu", "Cu", "Cu", "Cu", "Cu", "Cu", "Cu", "Cu", "Cu", "Cu", "Cu", "Cu", "Cu", "Cu", "Cu", "Cu", "Cu", "Cu", "Cu", "Cu", "Cu", "Cu", "Cu", "Cu", "Cu", "Cu", "Cu", "Cu", "Cu", "Cu", "Cu", "Cu", "Cu", "Cu", "Cu", "Cu", "Cu", "Se", "Cu", "Cu", "Cu", "Cu", "Cu", "Cu", "Cu", "Cu", "Cu", "Cu", "Cu", "Cu", "Cu", "Cu", "Cu", "Cu", "Cu", "Cu", "Cu", "Cu", "Cu", "Cu", "Cu", "Cu", "Cu", "Cu", "Cu", "Cu", "Cu", "Cu", "Cu", "Cu", "Cu"], "cell": [[7.587539, 0.0, 0.0], [0.0, 7.587539, 0.0], [0.0, 2.402721, 19.598203]], "positions": [[5.689671, 9.381445, 15.152667], [6.953654, 3.929667, 15.78857], [5.689601, 6.057303, 16.303292], [6.953654, 8.1382, 16.918835], [5.689915, 2.653739, 17.540647], [6.953654, 4.784158, 18.113799], [5.689745, 6.876202, 18.704502], [6.953654, 8.975065, 19.308073], [0.630953, 1.110193, 0.292964], [1.893886, 3.204502, 0.894666], [0.628568, 5.300062, 1.491479], [1.893138, 7.430087, 2.052676], [0.63102, 1.94572, 2.689659], [1.887248, 4.022532, 3.297224], [0.61592, 6.160677, 3.815423], [1.879811, 0.718794, 4.427049], [6.953654, 7.339126, 14.480107], [6.953654, 3.107962, 13.504205], [5.689644, 5.167627, 13.951388], [0.629805, 6.936062, 12.38417], [6.953654, 8.980981, 11.895524], [0.63261, 3.620305, 11.446881], [6.953654, 5.652581, 10.711144], [0.629592, 7.756601, 10.062813], [6.953654, 2.358576, 9.632353], [0.631692, 4.424839, 8.971227], [6.953654, 6.468545, 8.244934], [0.607708, 1.124222, 7.79599], [6.953654, 3.177164, 7.268803], [1.865521, 4.899692, 5.652012], [0.577906, 6.99352, 6.14675], [0.6328, 2.74848, 5.158087], [0.630098, 9.381445, 15.152667], [1.894347, 3.928535, 15.789073], [0.630168, 6.057303, 16.303292], [1.89477, 8.137927, 16.916132], [0.629854, 2.653739, 17.540647], [1.895046, 4.783032, 18.109533], [0.630024, 6.876202, 18.704502], [1.894731, 8.974002, 19.302592], [3.159884, 1.107948, 0.288035], [4.425883, 3.204502, 0.894666], [3.159884, 5.293788, 1.479377], [4.426631, 7.430087, 2.052676], [3.159884, 1.949737, 2.676547], [4.432521, 4.022532, 3.297224], [3.159884, 6.133146, 3.769314], [4.439957, 0.718794, 4.427049], [1.894243, 7.338765, 14.481063], [1.89372, 3.111257, 13.507138], [0.630125, 5.167627, 13.951388], [3.159884, 6.929073, 12.393417], [1.895123, 8.979875, 11.909813], [3.159884, 3.617288, 11.450113], [1.894462, 5.649987, 10.711543], [3.159884, 7.746394, 10.088176], [1.892366, 2.340662, 9.630636], [3.159884, 4.421364, 8.980252], [1.86063, 6.469142, 8.287974], [3.159884, 1.124284, 7.848081], [1.898933, 3.155737, 7.269129], [4.454248, 4.899692, 5.652012], [3.159884, 6.986328, 6.164762], [3.159884, 2.784753, 5.126106], [3.159884, 9.381068, 15.150195], [4.425421, 3.928535, 15.789073], [3.159884, 6.057591, 16.30333], [4.424999, 8.137927, 16.916132], [3.159884, 2.652348, 17.537208], [4.424723, 4.783032, 18.109533], [3.159884, 6.876213, 18.700673], [4.425038, 8.974002, 19.302592], [5.688816, 1.110193, 0.292964], [6.953654, 3.204094, 0.906642], [5.691201, 5.300062, 1.491479], [6.953654, 7.434775, 2.056141], [5.688749, 1.94572, 2.689659], [6.953654, 4.020875, 3.306069], [5.703849, 6.160677, 3.815423], [6.953654, 0.717927, 4.457878], [4.425526, 7.338765, 14.481063], [4.426049, 3.111257, 13.507138], [3.159884, 5.16448, 13.95737], [5.689964, 6.936062, 12.38417], [4.424646, 8.979875, 11.909813], [5.687159, 3.620305, 11.446881], [4.425307, 5.649987, 10.711543], [5.690177, 7.756601, 10.062813], [4.427403, 2.340662, 9.630636], [5.688077, 4.424839, 8.971227], [4.459139, 6.469142, 8.287974], [5.712061, 1.124222, 7.79599], [4.420836, 3.155737, 7.269129], [6.953654, 4.91055, 5.650408], [5.741863, 6.99352, 6.14675], [5.686969, 2.74848, 5.158087]]}, "relaxed_by_dft_angstrom": {"symbols": ["Cu", "Cu", "Cu", "Cu", "Cu", "Cu", "Cu", "Cu", "Cu", "Cu", "Cu", "Cu", "Cu", "Cu", "Cu", "Cu", "Cu", "Cu", "Cu", "Cu", "Cu", "Cu", "Cu", "Cu", "Cu", "Cu", "Cu", "Cu", "Cu", "Cu", "Cu", "Cu", "Cu", "Cu", "Cu", "Cu", "Cu", "Cu", "Cu", "Cu", "Cu", "Cu", "Cu", "Cu", "Cu", "Cu", "Cu", "Cu", "Cu", "Cu", "Cu", "Cu", "Cu", "Cu", "Cu", "Cu", "Cu", "Cu", "Cu", "Cu", "Cu", "Cu", "Se", "Cu", "Cu", "Cu", "Cu", "Cu", "Cu", "Cu", "Cu", "Cu", "Cu", "Cu", "Cu", "Cu", "Cu", "Cu", "Cu", "Cu", "Cu", "Cu", "Cu", "Cu", "Cu", "Cu", "Cu", "Cu", "Cu", "Cu", "Cu", "Cu", "Cu", "Cu", "Cu", "Cu"], "cell": [[7.587539, 0.0, 0.0], [0.0, 7.587539, 0.0], [0.0, 2.402721, 19.598203]], "positions": [[5.69013, 9.385217, 15.153853], [6.953654, 3.931219, 15.789802], [5.687952, 6.057903, 16.307001], [6.953654, 8.141332, 16.91983], [5.68996, 2.654714, 17.539792], [6.953654, 4.78627, 18.116069], [5.689904, 6.87578, 18.702915], [6.953654, 8.973992, 19.307893], [0.63065, 1.106925, 0.291273], [1.894261, 3.201745, 0.894377], [0.629535, 5.299034, 1.489396], [1.893158, 7.430021, 2.056017], [0.630186, 1.943768, 2.687754], [1.887039, 4.023689, 3.294556], [0.616015, 6.162701, 3.816846], [1.881548, 0.715115, 4.424934], [6.953654, 7.333827, 14.490458], [6.953654, 3.116028, 13.50269], [5.688462, 5.171684, 13.962885], [0.629153, 6.934655, 12.385417], [6.953654, 8.983529, 11.897327], [0.632803, 3.621898, 11.437611], [6.953654, 5.656245, 10.701086], [0.62728, 7.763426, 10.069472], [6.953654, 2.361302, 9.632385], [0.63333, 4.426202, 8.967907], [6.953654, 6.475676, 8.255253], [0.607353, 1.12266, 7.802631], [6.953654, 3.172215, 7.266191], [1.860017, 4.886525, 5.633503], [0.576178, 6.987108, 6.152647], [0.631615, 2.745691, 5.149428], [0.629639, 9.385217, 15.153853], [1.893665, 3.928388, 15.787557], [0.631816, 6.057903, 16.307001], [1.894462, 8.140421, 16.914805], [0.629809, 2.654714, 17.539792], [1.896011, 4.782416, 18.111047], [0.629865, 6.87578, 18.702915], [1.893493, 8.973728, 19.302651], [3.159884, 1.104188, 0.288478], [4.425508, 3.201745, 0.894377], [3.159884, 5.292146, 1.478013], [4.426611, 7.430021, 2.056017], [3.159884, 1.9488, 2.678926], [4.43273, 4.023689, 3.294556], [3.159884, 6.133859, 3.768515], [4.43822, 0.715115, 4.424934], [1.894555, 7.338745, 14.486221], [1.893295, 3.116583, 13.502943], [0.631306, 5.171684, 13.962885], [3.159884, 6.929307, 12.393522], [1.895315, 8.983264, 11.906371], [3.159884, 3.616015, 11.439748], [1.89562, 5.653868, 10.704349], [3.159884, 7.752418, 10.089161], [1.891515, 2.339121, 9.626252], [3.159884, 4.4197, 8.981358], [1.857229, 6.480055, 8.308376], [3.159884, 1.125864, 7.843945], [1.895519, 3.154002, 7.267567], [4.459751, 4.886525, 5.633503], [3.159884, 6.960127, 6.176148], [3.159884, 2.782824, 5.124123], [3.159884, 9.386136, 15.150799], [4.426104, 3.928388, 15.787557], [3.159884, 6.057468, 16.307288], [4.425307, 8.140421, 16.914805], [3.159884, 2.65196, 17.535965], [4.423758, 4.782416, 18.111047], [3.159884, 6.878071, 18.700225], [4.426275, 8.973728, 19.302651], [5.689118, 1.106925, 0.291273], [6.953654, 3.203226, 0.907473], [5.690234, 5.299034, 1.489396], [6.953654, 7.43084, 2.057631], [5.689583, 1.943768, 2.687754], [6.953654, 4.024284, 3.3038], [5.703754, 6.162701, 3.816846], [6.953654, 0.710956, 4.456591], [4.425214, 7.338745, 14.486221], [4.426474, 3.116583, 13.502943], [3.159884, 5.168684, 13.96911], [5.690616, 6.934655, 12.385417], [4.424454, 8.983264, 11.906371], [5.686966, 3.621898, 11.437611], [4.424149, 5.653868, 10.704349], [5.692488, 7.763426, 10.069472], [4.428254, 2.339121, 9.626252], [5.686439, 4.426202, 8.967907], [4.46254, 6.480055, 8.308376], [5.712416, 1.12266, 7.802631], [4.42425, 3.154002, 7.267567], [6.953654, 4.906483, 5.642309], [5.743591, 6.987108, 6.152647], [5.688154, 2.745691, 5.149428]]}}, {"cell": "Σ9(221) tilt boundary with one Se", "site": "in place of one Cu, 0.0 Å from site 3, with like sites only 2.53 Å apart, 10 neighbours at 2.39–2.72 Å and the next at 3.21", "energy_from_the_grain_eV": -0.537, "k_mesh": [4, 4, 2], "energy_eV": -635439.0437584552, "stress_GPa": [[-0.0555, -0.0, -0.0], [-0.0, -1.1595, 0.2102], [-0.0, 0.2102, -1.2094]], "total_site_moment_bohr_magnetons": 0.0, "start_made_by": "relaxation in the learned potential PET-OMat", "start_angstrom": {"symbols": ["Cu", "Cu", "Cu", "Cu", "Cu", "Cu", "Cu", "Cu", "Cu", "Cu", "Cu", "Cu", "Cu", "Cu", "Cu", "Cu", "Cu", "Cu", "Cu", "Cu", "Cu", "Cu", "Cu", "Cu", "Cu", "Cu", "Cu", "Cu", "Cu", "Cu", "Cu", "Cu", "Cu", "Cu", "Cu", "Cu", "Cu", "Cu", "Cu", "Cu", "Cu", "Cu", "Cu", "Cu", "Cu", "Cu", "Cu", "Cu", "Cu", "Cu", "Cu", "Cu", "Cu", "Cu", "Cu", "Cu", "Cu", "Cu", "Cu", "Cu", "Cu", "Cu", "Cu", "Cu", "Cu", "Cu", "Cu", "Cu", "Cu", "Cu", "Cu", "Cu", "Cu", "Cu", "Cu", "Cu", "Cu", "Cu", "Cu", "Cu", "Cu", "Cu", "Cu", "Cu", "Se", "Cu", "Cu", "Cu", "Cu", "Cu", "Cu", "Cu", "Cu", "Cu", "Cu", "Cu"], "cell": [[7.587539, 0.0, 0.0], [0.0, 7.587539, 0.0], [0.0, 2.402721, 19.598203]], "positions": [[5.694819, 9.356912, 15.197479], [6.955282, 3.904891, 15.807602], [5.694609, 6.027677, 16.330703], [6.95567, 8.113229, 16.945179], [5.689396, 2.638576, 17.572598], [6.953928, 4.765689, 18.136954], [5.689197, 6.862247, 18.730707], [6.953997, 8.963182, 19.333649], [0.630705, 1.100908, 0.3195], [1.895458, 3.201946, 0.925471], [0.630705, 5.295822, 1.519643], [1.894968, 7.429587, 2.085515], [0.630705, 1.951538, 2.708819], [1.895277, 4.030346, 3.333826], [0.630705, 6.162528, 3.843014], [1.895898, 0.716146, 4.466905], [6.952042, 7.310383, 14.492595], [6.973641, 3.085394, 13.521892], [5.688394, 5.131068, 13.95938], [0.630705, 6.904895, 12.369601], [7.000715, 8.979993, 11.864834], [0.630705, 3.655821, 11.439623], [6.965778, 5.687613, 10.634953], [0.630705, 7.768325, 10.006389], [6.965325, 2.387308, 9.594202], [0.630705, 4.462604, 8.913489], [6.955116, 6.487521, 8.16987], [0.630705, 1.131579, 7.745794], [6.956862, 3.174347, 7.251835], [1.895118, 4.939717, 5.683331], [0.630705, 7.009768, 6.121107], [0.630705, 2.754657, 5.158223], [0.630705, 9.347952, 15.174384], [1.893667, 3.904891, 15.807602], [0.630705, 6.032851, 16.327568], [1.893278, 8.113229, 16.945179], [0.630705, 2.634628, 17.563725], [1.895021, 4.765689, 18.136954], [0.630705, 6.861454, 18.730578], [1.894952, 8.963182, 19.333649], [3.160097, 1.102319, 0.322831], [4.424474, 3.20141, 0.922822], [3.159718, 5.295568, 1.518799], [4.424474, 7.430017, 2.086266], [3.160201, 1.95195, 2.710452], [4.424474, 4.029898, 3.331782], [3.159732, 6.161719, 3.839267], [4.424474, 0.715862, 4.469429], [1.896906, 7.310383, 14.492595], [1.875307, 3.085394, 13.521892], [0.630705, 5.159986, 13.97465], [3.13845, 6.87927, 12.373099], [1.848234, 8.979993, 11.864834], [3.126638, 3.755976, 11.469289], [1.883171, 5.687613, 10.634953], [3.126137, 7.746045, 9.960493], [1.883624, 2.387308, 9.594202], [3.153998, 4.457336, 8.922411], [1.893832, 6.487521, 8.16987], [3.159695, 1.139779, 7.721068], [1.892087, 3.174347, 7.251835], [4.424474, 4.937493, 5.680274], [3.159689, 7.001965, 6.116816], [3.161101, 2.754662, 5.162532], [3.15413, 9.356912, 15.197479], [4.424474, 3.899848, 15.797696], [3.15434, 6.027677, 16.330703], [4.424474, 8.115452, 16.94921], [3.159552, 2.638576, 17.572598], [4.424474, 4.765487, 18.130621], [3.159752, 6.862247, 18.730707], [4.424474, 8.963396, 19.335119], [5.688851, 1.102319, 0.322831], [6.95349, 3.201946, 0.925471], [5.68923, 5.295568, 1.518799], [6.953981, 7.429587, 2.085515], [5.688748, 1.95195, 2.710452], [6.953671, 4.030346, 3.333826], [5.689216, 6.161719, 3.839267], [6.953051, 0.716146, 4.466905], [4.424474, 7.270485, 14.53822], [4.424474, 3.065341, 13.51556], [3.160554, 5.131068, 13.95938], [5.710498, 6.87927, 12.373099], [4.424474, 8.973968, 11.825273], [5.72231, 3.755976, 11.469289], [4.424474, 5.682423, 10.62227], [5.722811, 7.746045, 9.960493], [4.424474, 2.394748, 9.587818], [5.694951, 4.457336, 8.922411], [4.424474, 6.484948, 8.166384], [5.689254, 1.139779, 7.721068], [4.424474, 3.182259, 7.260898], [6.95383, 4.939717, 5.683331], [5.68926, 7.001965, 6.116816], [5.687848, 2.754662, 5.162532]]}, "relaxed_by_dft_angstrom": {"symbols": ["Cu", "Cu", "Cu", "Cu", "Cu", "Cu", "Cu", "Cu", "Cu", "Cu", "Cu", "Cu", "Cu", "Cu", "Cu", "Cu", "Cu", "Cu", "Cu", "Cu", "Cu", "Cu", "Cu", "Cu", "Cu", "Cu", "Cu", "Cu", "Cu", "Cu", "Cu", "Cu", "Cu", "Cu", "Cu", "Cu", "Cu", "Cu", "Cu", "Cu", "Cu", "Cu", "Cu", "Cu", "Cu", "Cu", "Cu", "Cu", "Cu", "Cu", "Cu", "Cu", "Cu", "Cu", "Cu", "Cu", "Cu", "Cu", "Cu", "Cu", "Cu", "Cu", "Cu", "Cu", "Cu", "Cu", "Cu", "Cu", "Cu", "Cu", "Cu", "Cu", "Cu", "Cu", "Cu", "Cu", "Cu", "Cu", "Cu", "Cu", "Cu", "Cu", "Cu", "Cu", "Se", "Cu", "Cu", "Cu", "Cu", "Cu", "Cu", "Cu", "Cu", "Cu", "Cu", "Cu"], "cell": [[7.587539, 0.0, 0.0], [0.0, 7.587539, 0.0], [0.0, 2.402721, 19.598203]], "positions": [[5.694961, 9.364937, 15.194322], [6.956084, 3.905361, 15.804493], [5.694451, 6.029003, 16.331415], [6.956506, 8.119141, 16.941818], [5.690528, 2.64041, 17.571215], [6.952914, 4.767901, 18.138922], [5.688796, 6.865448, 18.725698], [6.953904, 8.965489, 19.333478], [0.630705, 1.098703, 0.317638], [1.895666, 3.20199, 0.925243], [0.630705, 5.29477, 1.515977], [1.894946, 7.427829, 2.088407], [0.630705, 1.948018, 2.707196], [1.895714, 4.030022, 3.330533], [0.630705, 6.160363, 3.84484], [1.89618, 0.712895, 4.465486], [6.953409, 7.306151, 14.507725], [6.974167, 3.097924, 13.514299], [5.688139, 5.138331, 13.971063], [0.630705, 6.924051, 12.377643], [6.998875, 8.987863, 11.857554], [0.630705, 3.643935, 11.418983], [6.966166, 5.687271, 10.642899], [0.630705, 7.768393, 10.012971], [6.966116, 2.379628, 9.586452], [0.630705, 4.455256, 8.917768], [6.955546, 6.486029, 8.178725], [0.630705, 1.128899, 7.755223], [6.955716, 3.169792, 7.2487], [1.897693, 4.936171, 5.674942], [0.630705, 7.0075, 6.124753], [0.630705, 2.759121, 5.148482], [0.630705, 9.355335, 15.169299], [1.892865, 3.905361, 15.804493], [0.630705, 6.030319, 16.332678], [1.892442, 8.119141, 16.941818], [0.630705, 2.637119, 17.560209], [1.896034, 4.767901, 18.138922], [0.630705, 6.865084, 18.72739], [1.895045, 8.965489, 19.333478], [3.15999, 1.101385, 0.322928], [4.424474, 3.201406, 0.922171], [3.159324, 5.294106, 1.515283], [4.424474, 7.428853, 2.088845], [3.160776, 1.949687, 2.709747], [4.424474, 4.031326, 3.328658], [3.15985, 6.161381, 3.840606], [4.424474, 0.710974, 4.467266], [1.89554, 7.306151, 14.507725], [1.874781, 3.097924, 13.514299], [0.630705, 5.16736, 13.978502], [3.134982, 6.875307, 12.378974], [1.850073, 8.987863, 11.857554], [3.121403, 3.747709, 11.451455], [1.882783, 5.687271, 10.642899], [3.125786, 7.741751, 9.965667], [1.882833, 2.379628, 9.586452], [3.153317, 4.449955, 8.93068], [1.893403, 6.486029, 8.178725], [3.160164, 1.133953, 7.732577], [1.893233, 3.169792, 7.2487], [4.424474, 4.933255, 5.674741], [3.160073, 6.999229, 6.121178], [3.16101, 2.757287, 5.153493], [3.153988, 9.364937, 15.194322], [4.424474, 3.897312, 15.798357], [3.154497, 6.029003, 16.331415], [4.424474, 8.122608, 16.945745], [3.15842, 2.64041, 17.571215], [4.424474, 4.768254, 18.130663], [3.160152, 6.865448, 18.725698], [4.424474, 8.966544, 19.33568], [5.688958, 1.101385, 0.322928], [6.953283, 3.20199, 0.925243], [5.689624, 5.294106, 1.515283], [6.954003, 7.427829, 2.088407], [5.688172, 1.949687, 2.709747], [6.953234, 4.030022, 3.330533], [5.689098, 6.161381, 3.840606], [6.952769, 0.712895, 4.465486], [4.424474, 7.273676, 14.547541], [4.424474, 3.088299, 13.508298], [3.16081, 5.138331, 13.971063], [5.713966, 6.875307, 12.378974], [4.424474, 8.973231, 11.828126], [5.727545, 3.747709, 11.451455], [4.424474, 5.676615, 10.631486], [5.723162, 7.741751, 9.965667], [4.424474, 2.388792, 9.582028], [5.695632, 4.449955, 8.93068], [4.424474, 6.482142, 8.179013], [5.688785, 1.133953, 7.732577], [4.424474, 3.178887, 7.258697], [6.951255, 4.936171, 5.674942], [5.688875, 6.999229, 6.121178], [5.687938, 2.757287, 5.153493]]}}, {"cell": "clean Σ5(100) twist boundary", "dft_version": "0.2.0", "k_mesh": [4, 4, 2], "energy_eV": -663116.5369925527, "stress_GPa": [[1.9178, -0.0, -0.0], [-0.0, 1.9178, -0.0], [-0.0, -0.0, 0.3681]], "total_site_moment_bohr_magnetons": 0.0, "start_made_by": "relaxation in the learned potential PET-OMat", "start_angstrom": {"symbols": ["Cu", "Cu", "Cu", "Cu", "Cu", "Cu", "Cu", "Cu", "Cu", "Cu", "Cu", "Cu", "Cu", "Cu", "Cu", "Cu", "Cu", "Cu", "Cu", "Cu", "Cu", "Cu", "Cu", "Cu", "Cu", "Cu", "Cu", "Cu", "Cu", "Cu", "Cu", "Cu", "Cu", "Cu", "Cu", "Cu", "Cu", "Cu", "Cu", "Cu", "Cu", "Cu", "Cu", "Cu", "Cu", "Cu", "Cu", "Cu", "Cu", "Cu", "Cu", "Cu", "Cu", "Cu", "Cu", "Cu", "Cu", "Cu", "Cu", "Cu", "Cu", "Cu", "Cu", "Cu", "Cu", "Cu", "Cu", "Cu", "Cu", "Cu", "Cu", "Cu", "Cu", "Cu", "Cu", "Cu", "Cu", "Cu", "Cu", "Cu", "Cu", "Cu", "Cu", "Cu", "Cu", "Cu", "Cu", "Cu", "Cu", "Cu", "Cu", "Cu", "Cu", "Cu", "Cu", "Cu", "Cu", "Cu", "Cu", "Cu"], "cell": [[7.587539, -2.52918, 0.0], [2.52918, 7.587539, 0.0], [0.0, 0.0, 18.470154]], "positions": [[7.261656, 2.404228, 14.941692], [2.287667, 2.34322, 14.941692], [2.275986, 4.945088, 14.718425], [9.851844, 5.017777, 14.941692], [7.407034, -0.10159, 14.941692], [8.618643, 3.662441, 16.676034], [3.520868, 3.698556, 16.676034], [6.051698, 1.131611, 16.676034], [1.011396, 1.151319, 16.74681], [8.616992, 1.171027, 16.676034], [9.851674, 4.936952, 0.010568], [7.326209, -0.10142, 0.010568], [7.342481, 2.404058, 0.010568], [2.287837, 2.424045, 0.010568], [2.275986, 4.945088, 0.010568], [1.011396, 1.151319, 1.74448], [8.616992, 1.171027, 1.815255], [8.618643, 3.662441, 1.815255], [3.520868, 3.698556, 1.815255], [6.051698, 1.131611, 1.815255], [2.287667, 2.34322, 3.549598], [2.275986, 4.945088, 3.772865], [4.793484, 2.488598, 3.549598], [7.407034, -0.10159, 3.549598], [7.261656, 2.404228, 3.549598], [8.144241, 2.110033, 12.784675], [2.581862, 3.225805, 12.784675], [9.557648, 4.135192, 12.784675], [6.524449, 0.192605, 12.784675], [1.011396, 1.151319, 13.007942], [2.275986, 4.945088, 10.979556], [4.32593, 3.430202, 11.050332], [6.320052, 1.936674, 11.050332], [8.348638, 0.365964, 11.050332], [7.81358, 3.930795, 11.050332], [6.58921, 0.144246, 9.245645], [1.011396, 1.151319, 9.245645], [8.07948, 2.158392, 9.245645], [2.533503, 3.161043, 9.245645], [9.606008, 4.199954, 9.245645], [8.348638, 0.365964, 7.440958], [2.755221, 1.401616, 7.440958], [2.275986, 4.945088, 7.511734], [4.32593, 3.430202, 7.440958], [6.320052, 1.936674, 7.440958], [2.581862, 3.225805, 5.706615], [9.557648, 4.135192, 5.706615], [6.524449, 0.192605, 5.706615], [1.011396, 1.151319, 5.483348], [8.144241, 2.110033, 5.706615], [2.203297, -0.124952, 14.941692], [7.346026, 4.872399, 14.941692], [4.805165, -0.113271, 14.718425], [4.793484, 2.488598, 14.941692], [4.877854, 4.956769, 14.941692], [3.560284, 1.133261, 16.676034], [6.050047, -1.359803, 16.676034], [3.522518, 6.18997, 16.676034], [6.069755, 3.680498, 16.74681], [6.087813, 6.229386, 16.676034], [4.793315, 2.407773, 0.010568], [4.797029, 4.956939, 0.010568], [2.284122, -0.125121, 0.010568], [7.346196, 4.953224, 0.010568], [4.805165, -0.113271, 0.010568], [6.069755, 3.680498, 1.74448], [6.087813, 6.229386, 1.815255], [3.560284, 1.133261, 1.815255], [6.050047, -1.359803, 1.815255], [3.522518, 6.18997, 1.815255], [7.346026, 4.872399, 3.549598], [4.805165, -0.113271, 3.772865], [9.851844, 5.017777, 3.549598], [4.877854, 4.956769, 3.549598], [2.203297, -0.124952, 3.549598], [3.085882, -0.419147, 12.784675], [7.640221, 5.754985, 12.784675], [4.499289, 1.606012, 12.784675], [3.995269, 5.250964, 12.784675], [6.069755, 3.680498, 13.007942], [4.805165, -0.113271, 10.979556], [6.85511, -1.628157, 11.050332], [3.790872, 6.995033, 11.050332], [5.819459, 5.424323, 11.050332], [2.755221, 1.401616, 11.050332], [4.060031, 5.202605, 9.245645], [6.069755, 3.680498, 9.245645], [3.021121, -0.370788, 9.245645], [7.591862, 5.690223, 9.245645], [4.547649, 1.670774, 9.245645], [5.819459, 5.424323, 7.440958], [7.81358, 3.930795, 7.440958], [4.805165, -0.113271, 7.511734], [6.85511, -1.628157, 7.440958], [3.790872, 6.995033, 7.440958], [7.640221, 5.754985, 5.706615], [4.499289, 1.606012, 5.706615], [3.995269, 5.250964, 5.706615], [6.069755, 3.680498, 5.483348], [3.085882, -0.419147, 5.706615]]}, "relaxed_by_dft_angstrom": {"symbols": ["Cu", "Cu", "Cu", "Cu", "Cu", "Cu", "Cu", "Cu", "Cu", "Cu", "Cu", "Cu", "Cu", "Cu", "Cu", "Cu", "Cu", "Cu", "Cu", "Cu", "Cu", "Cu", "Cu", "Cu", "Cu", "Cu", "Cu", "Cu", "Cu", "Cu", "Cu", "Cu", "Cu", "Cu", "Cu", "Cu", "Cu", "Cu", "Cu", "Cu", "Cu", "Cu", "Cu", "Cu", "Cu", "Cu", "Cu", "Cu", "Cu", "Cu", "Cu", "Cu", "Cu", "Cu", "Cu", "Cu", "Cu", "Cu", "Cu", "Cu", "Cu", "Cu", "Cu", "Cu", "Cu", "Cu", "Cu", "Cu", "Cu", "Cu", "Cu", "Cu", "Cu", "Cu", "Cu", "Cu", "Cu", "Cu", "Cu", "Cu", "Cu", "Cu", "Cu", "Cu", "Cu", "Cu", "Cu", "Cu", "Cu", "Cu", "Cu", "Cu", "Cu", "Cu", "Cu", "Cu", "Cu", "Cu", "Cu", "Cu"], "cell": [[7.587539, -2.52918, 0.0], [2.52918, 7.587539, 0.0], [0.0, 0.0, 18.470154]], "positions": [[7.261656, 2.404228, 14.941692], [2.287667, 2.34322, 14.941692], [2.275986, 4.945088, 14.718425], [9.851844, 5.017777, 14.941692], [7.407034, -0.10159, 14.941692], [8.618643, 3.662441, 16.676035], [3.520868, 3.698556, 16.676035], [6.051698, 1.131611, 16.676035], [1.011396, 1.151319, 16.74681], [8.616992, 1.171027, 16.676035], [9.851674, 4.936952, 0.010568], [7.326209, -0.10142, 0.010568], [7.342481, 2.404058, 0.010568], [2.287836, 2.424045, 0.010568], [2.275986, 4.945088, 0.010568], [1.011396, 1.151319, 1.744479], [8.616992, 1.171027, 1.815255], [8.618643, 3.662441, 1.815255], [3.520868, 3.698556, 1.815255], [6.051698, 1.131611, 1.815255], [2.287667, 2.34322, 3.549598], [2.275986, 4.945088, 3.772865], [4.793484, 2.488598, 3.549598], [7.407034, -0.10159, 3.549598], [7.261656, 2.404228, 3.549598], [8.144241, 2.110032, 12.784675], [2.581862, 3.225805, 12.784675], [9.557649, 4.135192, 12.784675], [6.524449, 0.192605, 12.784675], [1.011396, 1.151319, 13.007942], [2.275986, 4.945088, 10.979556], [4.32593, 3.430202, 11.050332], [6.320052, 1.936674, 11.050332], [8.348638, 0.365964, 11.050332], [7.81358, 3.930795, 11.050332], [6.58921, 0.144246, 9.245645], [1.011396, 1.151319, 9.245645], [8.07948, 2.158392, 9.245645], [2.533503, 3.161043, 9.245645], [9.606008, 4.199954, 9.245645], [8.348638, 0.365964, 7.440958], [2.755221, 1.401616, 7.440958], [2.275986, 4.945088, 7.511733], [4.32593, 3.430202, 7.440958], [6.320052, 1.936674, 7.440958], [2.581862, 3.225805, 5.706615], [9.557649, 4.135192, 5.706615], [6.524449, 0.192605, 5.706615], [1.011396, 1.151319, 5.483348], [8.144241, 2.110032, 5.706615], [2.203297, -0.124952, 14.941692], [7.346026, 4.872399, 14.941692], [4.805165, -0.113271, 14.718425], [4.793484, 2.488598, 14.941692], [4.877854, 4.956769, 14.941692], [3.560283, 1.133261, 16.676035], [6.050047, -1.359803, 16.676035], [3.522518, 6.18997, 16.676035], [6.069755, 3.680498, 16.74681], [6.087813, 6.229386, 16.676035], [4.793315, 2.407773, 0.010568], [4.797029, 4.956939, 0.010568], [2.284122, -0.125122, 0.010568], [7.346196, 4.953224, 0.010568], [4.805165, -0.113271, 0.010568], [6.069755, 3.680498, 1.744479], [6.087813, 6.229386, 1.815255], [3.560283, 1.133261, 1.815255], [6.050047, -1.359803, 1.815255], [3.522518, 6.18997, 1.815255], [7.346026, 4.872399, 3.549598], [4.805165, -0.113271, 3.772865], [9.851844, 5.017777, 3.549598], [4.877854, 4.956769, 3.549598], [2.203297, -0.124952, 3.549598], [3.085882, -0.419147, 12.784675], [7.640221, 5.754985, 12.784675], [4.499289, 1.606012, 12.784675], [3.995269, 5.250964, 12.784675], [6.069755, 3.680498, 13.007942], [4.805165, -0.113271, 10.979556], [6.85511, -1.628158, 11.050332], [3.790872, 6.995033, 11.050332], [5.819459, 5.424323, 11.050332], [2.755221, 1.401616, 11.050332], [4.060031, 5.202605, 9.245645], [6.069755, 3.680498, 9.245645], [3.02112, -0.370788, 9.245645], [7.591862, 5.690223, 9.245645], [4.547648, 1.670774, 9.245645], [5.819459, 5.424323, 7.440958], [7.81358, 3.930795, 7.440958], [4.805165, -0.113271, 7.511733], [6.85511, -1.628158, 7.440958], [3.790872, 6.995033, 7.440958], [7.640221, 5.754985, 5.706615], [4.499289, 1.606012, 5.706615], [3.995269, 5.250964, 5.706615], [6.069755, 3.680498, 5.483348], [3.085882, -0.419147, 5.706615]]}}, {"cell": "Σ5(100) twist boundary with one Se", "site": "in place of one Cu, 0.1 Å from site 1, with like sites only 2.35 Å apart, 10 neighbours at 2.39–2.78 Å and the next at 3.35", "energy_from_the_grain_eV": -0.73, "k_mesh": [4, 4, 2], "energy_eV": -661963.3816561983, "stress_GPa": [[1.0001, 0.0184, -0.1809], [0.0184, 0.9435, -0.0785], [-0.1809, -0.0785, -0.5004]], "total_site_moment_bohr_magnetons": 0.0, "start_made_by": "relaxation in the learned potential PET-OMat", "start_angstrom": {"symbols": ["Cu", "Cu", "Cu", "Cu", "Cu", "Cu", "Cu", "Cu", "Cu", "Cu", "Cu", "Cu", "Cu", "Cu", "Cu", "Cu", "Cu", "Cu", "Cu", "Cu", "Cu", "Cu", "Cu", "Cu", "Cu", "Cu", "Cu", "Cu", "Cu", "Cu", "Cu", "Cu", "Cu", "Cu", "Cu", "Cu", "Cu", "Cu", "Cu", "Cu", "Cu", "Cu", "Cu", "Cu", "Cu", "Cu", "Cu", "Cu", "Cu", "Cu", "Cu", "Cu", "Cu", "Se", "Cu", "Cu", "Cu", "Cu", "Cu", "Cu", "Cu", "Cu", "Cu", "Cu", "Cu", "Cu", "Cu", "Cu", "Cu", "Cu", "Cu", "Cu", "Cu", "Cu", "Cu", "Cu", "Cu", "Cu", "Cu", "Cu", "Cu", "Cu", "Cu", "Cu", "Cu", "Cu", "Cu", "Cu", "Cu", "Cu", "Cu", "Cu", "Cu", "Cu", "Cu", "Cu", "Cu", "Cu", "Cu", "Cu"], "cell": [[7.587539, -2.52918, 0.0], [2.52918, 7.587539, 0.0], [0.0, 0.0, 18.470154]], "positions": [[7.40751, 2.418445, 15.000986], [2.310125, 2.3843, 14.939519], [2.297835, 4.984919, 14.718057], [9.972074, 5.012096, 14.96149], [7.466452, -0.099896, 14.920499], [8.726157, 3.68283, 16.720628], [3.598655, 3.754624, 16.676928], [6.138032, 1.12325, 16.708905], [1.079543, 1.181458, 16.774353], [8.696194, 1.17728, 16.708749], [9.940529, 4.958767, 0.040018], [7.395926, -0.083849, 0.035086], [7.422922, 2.421354, 0.034148], [2.369905, 2.455934, 0.034669], [2.373406, 4.960092, 0.029203], [1.083569, 1.185918, 1.763533], [8.694344, 1.185156, 1.831997], [8.705193, 3.676901, 1.820607], [3.601616, 3.725845, 1.850127], [6.130069, 1.145184, 1.8362], [2.377121, 2.356316, 3.569219], [2.311095, 4.947208, 3.780766], [4.881896, 2.497343, 3.553957], [7.480254, -0.070078, 3.590271], [7.335715, 2.434778, 3.53835], [8.055603, 2.100358, 12.764092], [2.433729, 3.216851, 12.728833], [9.446594, 4.145175, 12.816463], [6.480168, 0.135694, 12.766017], [0.983897, 1.125171, 12.996847], [2.187781, 4.947235, 10.963708], [4.234595, 3.405195, 11.045634], [6.23163, 1.91656, 11.050947], [8.256291, 0.351689, 11.014377], [7.740332, 3.919854, 11.025919], [6.5011, 0.129926, 9.237139], [0.931969, 1.134404, 9.236255], [7.995472, 2.146209, 9.235413], [2.45365, 3.148337, 9.239306], [9.525069, 4.190644, 9.232516], [8.266942, 0.351705, 7.449875], [2.681658, 1.38709, 7.445422], [2.19931, 4.94232, 7.508506], [4.249867, 3.413772, 7.435513], [6.236454, 1.922016, 7.432163], [2.487214, 3.223704, 5.734669], [9.462288, 4.132289, 5.679106], [6.456993, 0.174995, 5.705464], [0.980744, 1.140169, 5.494241], [8.071676, 2.091685, 5.721878], [2.286775, -0.057674, 14.981087], [7.509479, 4.865386, 14.92359], [4.843016, -0.231653, 14.712481], [4.90239, 2.521454, 14.918773], [5.00545, 5.097714, 14.866908], [3.610195, 1.150754, 16.736318], [6.139496, -1.355349, 16.691435], [3.624198, 6.217123, 16.695206], [6.190129, 3.746656, 16.782494], [6.181391, 6.252146, 16.699994], [4.877474, 2.440572, 0.044806], [4.883427, 4.981254, 0.031863], [2.361255, -0.100522, 0.040659], [7.436889, 4.976638, 0.041889], [4.885744, -0.093741, 0.034737], [6.14666, 3.712369, 1.767837], [6.168161, 6.245587, 1.835419], [3.63892, 1.157988, 1.825077], [6.128504, -1.340817, 1.845302], [3.607548, 6.205949, 1.834392], [7.443344, 4.876624, 3.571139], [4.83992, -0.112501, 3.77801], [9.943343, 5.022677, 3.552586], [4.957603, 4.995565, 3.594158], [2.278626, -0.086131, 3.538096], [2.983979, -0.482446, 12.785459], [7.535487, 5.750624, 12.743253], [4.377591, 1.56165, 12.801607], [3.888072, 5.224171, 12.761079], [6.061488, 3.715069, 12.932657], [4.718772, -0.115189, 10.981721], [6.778478, -1.650644, 11.035704], [3.697465, 6.97931, 11.042559], [5.725102, 5.406285, 11.018889], [2.673211, 1.373559, 11.040839], [3.974246, 5.187676, 9.236307], [5.985935, 3.659928, 9.239127], [2.937481, -0.386744, 9.239204], [7.512163, 5.686307, 9.241292], [4.466536, 1.657812, 9.240146], [5.738849, 5.408073, 7.451887], [7.739261, 3.919789, 7.446325], [4.726137, -0.114191, 7.508478], [6.780306, -1.641302, 7.431779], [3.707218, 6.980896, 7.429572], [7.545193, 5.754872, 5.733499], [4.4029, 1.602025, 5.678334], [3.928614, 5.228732, 5.707902], [6.038701, 3.667214, 5.496882], [3.011565, -0.441234, 5.720585]]}, "relaxed_by_dft_angstrom": {"symbols": ["Cu", "Cu", "Cu", "Cu", "Cu", "Cu", "Cu", "Cu", "Cu", "Cu", "Cu", "Cu", "Cu", "Cu", "Cu", "Cu", "Cu", "Cu", "Cu", "Cu", "Cu", "Cu", "Cu", "Cu", "Cu", "Cu", "Cu", "Cu", "Cu", "Cu", "Cu", "Cu", "Cu", "Cu", "Cu", "Cu", "Cu", "Cu", "Cu", "Cu", "Cu", "Cu", "Cu", "Cu", "Cu", "Cu", "Cu", "Cu", "Cu", "Cu", "Cu", "Cu", "Cu", "Se", "Cu", "Cu", "Cu", "Cu", "Cu", "Cu", "Cu", "Cu", "Cu", "Cu", "Cu", "Cu", "Cu", "Cu", "Cu", "Cu", "Cu", "Cu", "Cu", "Cu", "Cu", "Cu", "Cu", "Cu", "Cu", "Cu", "Cu", "Cu", "Cu", "Cu", "Cu", "Cu", "Cu", "Cu", "Cu", "Cu", "Cu", "Cu", "Cu", "Cu", "Cu", "Cu", "Cu", "Cu", "Cu", "Cu"], "cell": [[7.587539, -2.52918, 0.0], [2.52918, 7.587539, 0.0], [0.0, 0.0, 18.470154]], "positions": [[7.408048, 2.414868, 14.999998], [2.295012, 2.392784, 14.944968], [2.296171, 4.99186, 14.717716], [9.971611, 5.013411, 14.960741], [7.458719, -0.104614, 14.926975], [8.726373, 3.682947, 16.723711], [3.59456, 3.758459, 16.678143], [6.134231, 1.124149, 16.712654], [1.075442, 1.181243, 16.782053], [8.691341, 1.179519, 16.711259], [9.938267, 4.958269, 0.044266], [7.393301, -0.083825, 0.040656], [7.420658, 2.418476, 0.033462], [2.368412, 2.459671, 0.03575], [2.372532, 4.961431, 0.035679], [1.080983, 1.189182, 1.766362], [8.692124, 1.183968, 1.836365], [8.70359, 3.673659, 1.823419], [3.603059, 3.7272, 1.851437], [6.128106, 1.14891, 1.838135], [2.375085, 2.359235, 3.569618], [2.315501, 4.947554, 3.780705], [4.88027, 2.496864, 3.553468], [7.474335, -0.068493, 3.591578], [7.336167, 2.438014, 3.539067], [8.06382, 2.09597, 12.762562], [2.438866, 3.215782, 12.727196], [9.454419, 4.140227, 12.814273], [6.481296, 0.139212, 12.765178], [0.983138, 1.131619, 12.996], [2.192458, 4.944555, 10.955786], [4.236486, 3.404308, 11.040158], [6.236923, 1.914592, 11.0478], [8.258591, 0.351196, 11.009556], [7.747034, 3.918766, 11.025795], [6.503923, 0.129491, 9.232367], [0.931346, 1.132861, 9.231912], [7.99542, 2.144922, 9.233521], [2.456854, 3.144151, 9.238019], [9.52703, 4.191891, 9.229592], [8.270642, 0.353221, 7.449783], [2.68319, 1.383032, 7.445401], [2.199022, 4.938781, 7.510813], [4.251103, 3.412255, 7.437903], [6.235308, 1.919033, 7.432231], [2.491077, 3.220561, 5.736352], [9.464268, 4.127613, 5.681513], [6.457594, 0.171396, 5.708969], [0.979363, 1.14098, 5.495706], [8.071227, 2.089818, 5.720297], [2.283096, -0.045913, 14.982295], [7.511503, 4.860676, 14.923051], [4.840417, -0.236103, 14.718365], [4.892011, 2.540125, 14.905256], [5.01406, 5.117862, 14.862207], [3.603032, 1.152209, 16.745578], [6.136072, -1.353705, 16.693159], [3.622768, 6.217788, 16.694708], [6.189713, 3.745721, 16.7851], [6.180678, 6.255422, 16.70251], [4.873861, 2.442116, 0.04972], [4.882588, 4.982556, 0.029408], [2.357472, -0.101454, 0.045654], [7.438563, 4.97581, 0.042799], [4.883448, -0.092367, 0.037606], [6.145991, 3.713736, 1.767437], [6.167006, 6.24352, 1.836732], [3.634922, 1.157822, 1.825517], [6.126575, -1.342239, 1.847118], [3.608129, 6.210637, 1.836542], [7.439757, 4.877119, 3.571782], [4.840549, -0.112381, 3.77518], [9.939907, 5.023008, 3.556134], [4.954934, 4.997014, 3.59332], [2.277405, -0.0833, 3.539697], [2.984235, -0.488969, 12.790079], [7.541879, 5.754287, 12.747791], [4.382476, 1.553768, 12.784966], [3.893862, 5.215986, 12.751037], [6.072172, 3.722009, 12.921821], [4.721114, -0.121119, 10.975279], [6.780951, -1.649538, 11.036229], [3.696145, 6.97885, 11.04073], [5.727416, 5.407688, 11.014748], [2.670069, 1.370907, 11.041695], [3.977733, 5.187886, 9.230884], [5.987766, 3.658105, 9.238535], [2.934269, -0.388438, 9.238405], [7.516102, 5.682612, 9.239502], [4.46695, 1.656004, 9.240356], [5.743435, 5.408976, 7.452348], [7.740445, 3.917832, 7.446203], [4.724052, -0.117999, 7.510129], [6.781021, -1.640748, 7.429123], [3.706862, 6.978061, 7.425794], [7.548687, 5.751799, 5.732305], [4.405296, 1.599661, 5.678735], [3.93196, 5.224387, 5.71097], [6.036044, 3.665028, 5.498527], [3.012155, -0.444158, 5.717979]]}}, {"cell": "Σ5(100) twist boundary with one Se", "site": "in place of one Cu, 0.0 Å from site 2, 12 neighbours at 2.65–2.74 Å and the next at 3.56", "energy_from_the_grain_eV": -0.571, "k_mesh": [4, 4, 2], "energy_eV": -661963.2142583678, "stress_GPa": [[0.9983, 0.0, 0.0], [0.0, 0.9983, -0.0], [0.0, -0.0, -0.7167]], "total_site_moment_bohr_magnetons": 0.0, "start_made_by": "relaxation in the learned potential PET-OMat", "start_angstrom": {"symbols": ["Cu", "Cu", "Cu", "Cu", "Cu", "Cu", "Cu", "Cu", "Cu", "Cu", "Cu", "Cu", "Cu", "Cu", "Cu", "Cu", "Cu", "Cu", "Cu", "Cu", "Cu", "Se", "Cu", "Cu", "Cu", "Cu", "Cu", "Cu", "Cu", "Cu", "Cu", "Cu", "Cu", "Cu", "Cu", "Cu", "Cu", "Cu", "Cu", "Cu", "Cu", "Cu", "Cu", "Cu", "Cu", "Cu", "Cu", "Cu", "Cu", "Cu", "Cu", "Cu", "Cu", "Cu", "Cu", "Cu", "Cu", "Cu", "Cu", "Cu", "Cu", "Cu", "Cu", "Cu", "Cu", "Cu", "Cu", "Cu", "Cu", "Cu", "Cu", "Cu", "Cu", "Cu", "Cu", "Cu", "Cu", "Cu", "Cu", "Cu", "Cu", "Cu", "Cu", "Cu", "Cu", "Cu", "Cu", "Cu", "Cu", "Cu", "Cu", "Cu", "Cu", "Cu", "Cu", "Cu", "Cu", "Cu", "Cu", "Cu"], "cell": [[7.587539, -2.52918, 0.0], [2.52918, 7.587539, 0.0], [0.0, 0.0, 18.470154]], "positions": [[7.260901, 2.407718, 14.938167], [2.288362, 2.345216, 14.938167], [2.276703, 4.948557, 14.717575], [9.852582, 5.022718, 14.938167], [7.409497, -0.09844, 14.937635], [8.620438, 3.66618, 16.663546], [3.520507, 3.701754, 16.663546], [6.05182, 1.134847, 16.664104], [1.012113, 1.154788, 16.735562], [8.617439, 1.175573, 16.663546], [9.855406, 4.944643, -0.007734], [7.323316, -0.100618, -0.011168], [7.338976, 2.410541, -0.007734], [2.285539, 2.423292, -0.007734], [2.276703, 4.948557, -0.006694], [1.012113, 1.154788, 1.735976], [8.590607, 1.153682, 1.767745], [8.598547, 3.693012, 1.767745], [3.542398, 3.674922, 1.767745], [6.05078, 1.131798, 1.793969], [2.29252, 2.305062, 3.559936], [2.276703, 4.948557, 3.854959], [4.803585, 2.465065, 3.538498], [7.38075, -0.107504, 3.538498], [7.220747, 2.403561, 3.559936], [8.147092, 2.113161, 12.789511], [2.582919, 3.231407, 12.789511], [9.558026, 4.136527, 12.789511], [6.524202, 0.199379, 12.790469], [1.012113, 1.154788, 13.011543], [2.276703, 4.948557, 10.988384], [4.326738, 3.433389, 11.062667], [6.320509, 1.941199, 11.064485], [8.349074, 0.369342, 11.062667], [7.814207, 3.934545, 11.062667], [6.586606, 0.144763, 9.268368], [1.012113, 1.154788, 9.26748], [8.077349, 2.16033, 9.267094], [2.53575, 3.161665, 9.267094], [9.605195, 4.20627, 9.267094], [8.343299, 0.362633, 7.474903], [2.764202, 1.398376, 7.469266], [2.276703, 4.948557, 7.544912], [4.333447, 3.427614, 7.474903], [6.31406, 1.931879, 7.469266], [2.570705, 3.180576, 5.771911], [9.57024, 4.187359, 5.771911], [6.527045, 0.18988, 5.716257], [1.012113, 1.154788, 5.499665], [8.09626, 2.125375, 5.771911], [2.202268, -0.121165, 14.937635], [7.346425, 4.874122, 14.937635], [4.805882, -0.109802, 14.717088], [4.79452, 2.493812, 14.937635], [4.880044, 4.960217, 14.938167], [3.561233, 1.136135, 16.664104], [6.050532, -1.35574, 16.664104], [3.523506, 6.192361, 16.663546], [6.070472, 3.683967, 16.735562], [6.089125, 6.233087, 16.664104], [4.796699, 2.407631, -0.011168], [4.801968, 4.957393, -0.007734], [2.288449, -0.118986, -0.011168], [7.344246, 4.960303, -0.011168], [4.805882, -0.109802, -0.006817], [6.070472, 3.683967, 1.735976], [6.090164, 6.236137, 1.793969], [3.564282, 1.135096, 1.793969], [6.047482, -1.3547, 1.793969], [3.550338, 6.214252, 1.767745], [7.33736, 4.902869, 3.538498], [4.805882, -0.109802, 3.775632], [9.848425, 5.062873, 3.559936], [4.920198, 4.964374, 3.559936], [2.231015, -0.1121, 3.538498], [3.087563, -0.418984, 12.790469], [7.644244, 5.759417, 12.790469], [4.496701, 1.608517, 12.790469], [3.993853, 5.254774, 12.789511], [6.070472, 3.683967, 13.011543], [4.805882, -0.109802, 10.996907], [6.856884, -1.624429, 11.064485], [3.791871, 6.998592, 11.062667], [5.820436, 5.426735, 11.064485], [2.754881, 1.404824, 11.064485], [4.063595, 5.207604, 9.267094], [6.070472, 3.683967, 9.26748], [3.025159, -0.364367, 9.268368], [7.589627, 5.697013, 9.268368], [4.551318, 1.670921, 9.268368], [5.826885, 5.436056, 7.469266], [7.807497, 3.94032, 7.474903], [4.805882, -0.109802, 7.527034], [6.847563, -1.61798, 7.469266], [3.797646, 7.005302, 7.474903], [7.634745, 5.756574, 5.716257], [4.5062, 1.61136, 5.716257], [4.044685, 5.242559, 5.771911], [6.070472, 3.683967, 5.499665], [3.08472, -0.409485, 5.716257]]}, "relaxed_by_dft_angstrom": {"symbols": ["Cu", "Cu", "Cu", "Cu", "Cu", "Cu", "Cu", "Cu", "Cu", "Cu", "Cu", "Cu", "Cu", "Cu", "Cu", "Cu", "Cu", "Cu", "Cu", "Cu", "Cu", "Se", "Cu", "Cu", "Cu", "Cu", "Cu", "Cu", "Cu", "Cu", "Cu", "Cu", "Cu", "Cu", "Cu", "Cu", "Cu", "Cu", "Cu", "Cu", "Cu", "Cu", "Cu", "Cu", "Cu", "Cu", "Cu", "Cu", "Cu", "Cu", "Cu", "Cu", "Cu", "Cu", "Cu", "Cu", "Cu", "Cu", "Cu", "Cu", "Cu", "Cu", "Cu", "Cu", "Cu", "Cu", "Cu", "Cu", "Cu", "Cu", "Cu", "Cu", "Cu", "Cu", "Cu", "Cu", "Cu", "Cu", "Cu", "Cu", "Cu", "Cu", "Cu", "Cu", "Cu", "Cu", "Cu", "Cu", "Cu", "Cu", "Cu", "Cu", "Cu", "Cu", "Cu", "Cu", "Cu", "Cu", "Cu", "Cu"], "cell": [[7.587539, -2.52918, 0.0], [2.52918, 7.587539, 0.0], [0.0, 0.0, 18.470154]], "positions": [[7.260741, 2.408264, 14.936295], [2.287816, 2.345056, 14.936295], [2.276703, 4.948557, 14.722904], [9.853128, 5.022878, 14.936295], [7.408737, -0.096674, 14.93689], [8.618443, 3.666199, 16.661947], [3.522502, 3.701735, 16.661947], [6.049689, 1.139324, 16.660717], [1.012113, 1.154788, 16.733631], [8.61742, 1.173579, 16.661947], [9.855917, 4.945431, -0.009444], [7.320042, -0.098481, -0.015353], [7.338188, 2.411052, -0.009444], [2.285028, 2.422503, -0.009444], [2.276703, 4.948557, -0.01261], [1.012113, 1.154788, 1.732083], [8.584913, 1.151373, 1.762127], [8.596237, 3.698707, 1.762127], [3.544708, 3.669228, 1.762127], [6.049233, 1.1325, 1.794794], [2.287306, 2.299934, 3.561692], [2.276703, 4.948557, 3.824552], [4.802532, 2.462156, 3.542308], [7.377841, -0.106452, 3.542308], [7.215619, 2.408774, 3.561692], [8.148349, 2.113902, 12.789611], [2.582178, 3.232665, 12.789611], [9.558767, 4.13527, 12.789611], [6.525594, 0.198518, 12.79028], [1.012113, 1.154788, 13.00921], [2.276703, 4.948557, 10.984272], [4.325709, 3.43501, 11.063083], [6.320293, 1.939682, 11.065534], [8.350694, 0.370371, 11.063083], [7.815236, 3.932925, 11.063083], [6.588576, 0.144288, 9.272241], [1.012113, 1.154788, 9.271247], [8.076171, 2.159902, 9.267062], [2.536178, 3.160486, 9.267062], [9.604767, 4.207448, 9.267062], [8.343283, 0.361246, 7.47593], [2.764846, 1.395477, 7.473823], [2.276703, 4.948557, 7.546326], [4.334834, 3.427598, 7.47593], [6.311162, 1.931234, 7.473823], [2.569654, 3.181271, 5.779125], [9.571291, 4.186663, 5.779125], [6.525061, 0.195136, 5.718539], [1.012113, 1.154788, 5.505018], [8.096956, 2.126426, 5.779125], [2.203028, -0.12293, 14.93689], [7.34819, 4.874882, 14.93689], [4.805882, -0.109802, 14.717419], [4.792754, 2.493052, 14.93689], [4.880204, 4.959671, 14.936295], [3.556756, 1.134004, 16.660717], [6.055009, -1.353609, 16.660717], [3.523525, 6.194356, 16.661947], [6.070472, 3.683967, 16.733631], [6.091256, 6.22861, 16.660717], [4.794561, 2.404357, -0.015353], [4.802757, 4.956882, -0.009444], [2.291723, -0.121124, -0.015353], [7.346384, 4.963577, -0.015353], [4.805882, -0.109802, -0.012277], [6.070472, 3.683967, 1.732083], [6.091711, 6.235435, 1.794794], [3.563581, 1.133549, 1.794794], [6.048184, -1.353153, 1.794794], [3.556032, 6.216562, 1.762127], [7.338413, 4.905778, 3.542308], [4.805882, -0.109802, 3.773779], [9.853639, 5.068, 3.561692], [4.925326, 4.95916, 3.561692], [2.233924, -0.113153, 3.542308], [3.08617, -0.418123, 12.79028], [7.643383, 5.758025, 12.79028], [4.497562, 1.60991, 12.79028], [3.992595, 5.254032, 12.789611], [6.070472, 3.683967, 13.00921], [4.805882, -0.109802, 10.997891], [6.855367, -1.624213, 11.065534], [3.790251, 6.997564, 11.063083], [5.820652, 5.428252, 11.065534], [2.756398, 1.404608, 11.065534], [4.064774, 5.208033, 9.267062], [6.070472, 3.683967, 9.271247], [3.023189, -0.363892, 9.272241], [7.589152, 5.695043, 9.272241], [4.551792, 1.672891, 9.272241], [5.829783, 5.436701, 7.473823], [7.806111, 3.940336, 7.47593], [4.805882, -0.109802, 7.534519], [6.846918, -1.615081, 7.473823], [3.797662, 7.006689, 7.47593], [7.640001, 5.758558, 5.718539], [4.500944, 1.609376, 5.718539], [4.043989, 5.241508, 5.779125], [6.070472, 3.683967, 5.505018], [3.086704, -0.414741, 5.718539]]}}, {"cell": "Σ5(100) twist boundary with one Se", "site": "in place of one Cu, 0.1 Å from site 3, with like sites only 2.49 Å apart, 12 neighbours at 2.49–2.70 Å and the next at 3.49", "energy_from_the_grain_eV": -0.173, "k_mesh": [4, 4, 2], "energy_eV": -661962.8175714894, "stress_GPa": [[0.9357, 0.0092, 0.1385], [0.0092, 1.0343, 0.0218], [0.1385, 0.0218, -0.7057]], "total_site_moment_bohr_magnetons": 0.0, "start_made_by": "relaxation in the learned potential PET-OMat", "start_angstrom": {"symbols": ["Cu", "Cu", "Cu", "Cu", "Cu", "Cu", "Cu", "Cu", "Cu", "Cu", "Cu", "Cu", "Cu", "Cu", "Cu", "Cu", "Cu", "Cu", "Cu", "Cu", "Cu", "Cu", "Cu", "Cu", "Cu", "Cu", "Cu", "Cu", "Cu", "Cu", "Cu", "Cu", "Cu", "Cu", "Cu", "Cu", "Cu", "Cu", "Cu", "Cu", "Cu", "Cu", "Cu", "Cu", "Cu", "Cu", "Cu", "Cu", "Cu", "Cu", "Cu", "Cu", "Cu", "Cu", "Cu", "Se", "Cu", "Cu", "Cu", "Cu", "Cu", "Cu", "Cu", "Cu", "Cu", "Cu", "Cu", "Cu", "Cu", "Cu", "Cu", "Cu", "Cu", "Cu", "Cu", "Cu", "Cu", "Cu", "Cu", "Cu", "Cu", "Cu", "Cu", "Cu", "Cu", "Cu", "Cu", "Cu", "Cu", "Cu", "Cu", "Cu", "Cu", "Cu", "Cu", "Cu", "Cu", "Cu", "Cu", "Cu"], "cell": [[7.587539, -2.52918, 0.0], [2.52918, 7.587539, 0.0], [0.0, 0.0, 18.470154]], "positions": [[7.246001, 2.413187, 14.921293], [2.214484, 2.358064, 14.910068], [2.252895, 4.965061, 14.714162], [9.696675, 5.052662, 14.905744], [7.374587, -0.09199, 14.943734], [8.549098, 3.673478, 16.683905], [3.464185, 3.746044, 16.691058], [6.067029, 1.142602, 16.689081], [0.903605, 1.138098, 16.743471], [8.566754, 1.190373, 16.68805], [9.783356, 4.937096, 0.040493], [7.278642, -0.101043, 0.036932], [7.294253, 2.411548, 0.039667], [2.211072, 2.442002, 0.055299], [2.213431, 4.954516, 0.036743], [0.95303, 1.14905, 1.776646], [8.563365, 1.183368, 1.846267], [8.559581, 3.666444, 1.85051], [3.466014, 3.699517, 1.832296], [6.001083, 1.13678, 1.842722], [2.222592, 2.354205, 3.56465], [2.252771, 4.956762, 3.791138], [4.72892, 2.499207, 3.581637], [7.355823, -0.104956, 3.554489], [7.209286, 2.39775, 3.590513], [8.197048, 2.121235, 12.779023], [2.658959, 3.241073, 12.7874], [9.653498, 4.127633, 12.753824], [6.576809, 0.201008, 12.758266], [1.030673, 1.184626, 12.967949], [2.341053, 4.944973, 10.971647], [4.38452, 3.441898, 11.035177], [6.383609, 1.944466, 11.031586], [8.40807, 0.380303, 11.043868], [7.877489, 3.933674, 11.05006], [6.649094, 0.15016, 9.242113], [1.071557, 1.160438, 9.244009], [8.141977, 2.165486, 9.243074], [2.591817, 3.16508, 9.244547], [9.665172, 4.201085, 9.242817], [8.411002, 0.372989, 7.44198], [2.811555, 1.407407, 7.441602], [2.333684, 4.941944, 7.51759], [4.382071, 3.434617, 7.45288], [6.37951, 1.943759, 7.453151], [2.655146, 3.227418, 5.699578], [9.631408, 4.131363, 5.736643], [6.576519, 0.201952, 5.730447], [1.036571, 1.164854, 5.501517], [8.195078, 2.117257, 5.713258], [1.999382, -0.218866, 14.812837], [7.241711, 4.882156, 14.947212], [4.85483, -0.165289, 14.645332], [4.791047, 2.535052, 14.879375], [4.805813, 4.939027, 14.961582], [3.542756, 1.101708, 16.586295], [5.989263, -1.371737, 16.703371], [3.426662, 6.199079, 16.685297], [6.029918, 3.687384, 16.765206], [6.001237, 6.197308, 16.690047], [4.755954, 2.424017, 0.058152], [4.734662, 4.956912, 0.034845], [2.188082, -0.142896, 0.065835], [7.284442, 4.952194, 0.040808], [4.765686, -0.130901, 0.063141], [6.017494, 3.675677, 1.773456], [6.023219, 6.234009, 1.840331], [3.503756, 1.13098, 1.860063], [5.98976, -1.358678, 1.83887], [3.45532, 6.194409, 1.851655], [7.272563, 4.882992, 3.561194], [4.782248, -0.104079, 3.793793], [9.775827, 5.034312, 3.584401], [4.821281, 4.948904, 3.55258], [2.142904, -0.134159, 3.59471], [3.154044, -0.40193, 12.765794], [7.725457, 5.73177, 12.794979], [4.568209, 1.608266, 12.740972], [4.071832, 5.267771, 12.768955], [6.102445, 3.683324, 12.986983], [4.866166, -0.120474, 10.968677], [6.913546, -1.625148, 11.033424], [3.858552, 7.002269, 11.031394], [5.890773, 5.427283, 11.046461], [2.810525, 1.41358, 11.042671], [4.124431, 5.209336, 9.241932], [6.132215, 3.687088, 9.243622], [3.083163, -0.365482, 9.245418], [7.65236, 5.689462, 9.2429], [4.604837, 1.673714, 9.246637], [5.883358, 5.430025, 7.44108], [7.870167, 3.935499, 7.440057], [4.860464, -0.116666, 7.51782], [6.911268, -1.622943, 7.451362], [3.852561, 7.003563, 7.453578], [7.715625, 5.753589, 5.697081], [4.568642, 1.60332, 5.735301], [4.050365, 5.258801, 5.731445], [6.094933, 3.691215, 5.50193], [3.137644, -0.413738, 5.71255]]}, "relaxed_by_dft_angstrom": {"symbols": ["Cu", "Cu", "Cu", "Cu", "Cu", "Cu", "Cu", "Cu", "Cu", "Cu", "Cu", "Cu", "Cu", "Cu", "Cu", "Cu", "Cu", "Cu", "Cu", "Cu", "Cu", "Cu", "Cu", "Cu", "Cu", "Cu", "Cu", "Cu", "Cu", "Cu", "Cu", "Cu", "Cu", "Cu", "Cu", "Cu", "Cu", "Cu", "Cu", "Cu", "Cu", "Cu", "Cu", "Cu", "Cu", "Cu", "Cu", "Cu", "Cu", "Cu", "Cu", "Cu", "Cu", "Cu", "Cu", "Se", "Cu", "Cu", "Cu", "Cu", "Cu", "Cu", "Cu", "Cu", "Cu", "Cu", "Cu", "Cu", "Cu", "Cu", "Cu", "Cu", "Cu", "Cu", "Cu", "Cu", "Cu", "Cu", "Cu", "Cu", "Cu", "Cu", "Cu", "Cu", "Cu", "Cu", "Cu", "Cu", "Cu", "Cu", "Cu", "Cu", "Cu", "Cu", "Cu", "Cu", "Cu", "Cu", "Cu", "Cu"], "cell": [[7.587539, -2.52918, 0.0], [2.52918, 7.587539, 0.0], [0.0, 0.0, 18.470154]], "positions": [[7.244755, 2.405982, 14.916539], [2.204365, 2.3687, 14.906996], [2.254932, 4.964355, 14.714574], [9.703306, 5.047322, 14.908318], [7.365977, -0.099293, 14.946447], [8.547565, 3.669784, 16.683267], [3.468916, 3.754729, 16.690045], [6.066134, 1.140167, 16.687694], [0.899467, 1.141313, 16.750375], [8.566843, 1.191006, 16.688097], [9.78161, 4.935831, 0.042126], [7.277637, -0.098369, 0.036558], [7.295524, 2.407647, 0.041129], [2.212568, 2.446991, 0.060617], [2.213581, 4.954558, 0.040424], [0.953256, 1.150471, 1.774863], [8.565722, 1.180371, 1.852242], [8.557016, 3.665794, 1.853771], [3.472601, 3.697741, 1.832295], [6.003469, 1.134534, 1.846085], [2.225895, 2.353495, 3.56502], [2.254099, 4.955181, 3.791428], [4.732468, 2.495343, 3.582606], [7.357948, -0.107842, 3.560248], [7.215235, 2.393125, 3.593456], [8.199749, 2.126215, 12.773134], [2.661481, 3.241647, 12.786114], [9.651209, 4.129652, 12.752941], [6.576268, 0.207395, 12.759576], [1.028378, 1.184399, 12.968302], [2.342777, 4.947198, 10.964624], [4.384093, 3.442635, 11.030014], [6.383538, 1.942537, 11.022252], [8.408951, 0.382725, 11.043144], [7.878121, 3.932647, 11.044138], [6.651023, 0.150354, 9.23985], [1.069712, 1.162394, 9.244399], [8.14117, 2.164326, 9.239693], [2.591561, 3.164496, 9.244503], [9.66243, 4.203907, 9.240739], [8.411126, 0.374648, 7.440601], [2.808262, 1.406891, 7.441284], [2.334915, 4.943656, 7.520923], [4.379177, 3.434458, 7.452882], [6.376015, 1.942577, 7.454458], [2.651738, 3.228785, 5.69908], [9.627428, 4.132957, 5.738802], [6.574699, 0.203022, 5.730266], [1.035088, 1.163642, 5.499368], [8.193653, 2.121112, 5.719264], [2.000514, -0.212791, 14.811822], [7.246143, 4.878912, 14.945737], [4.855274, -0.167904, 14.636971], [4.788602, 2.544269, 14.870855], [4.811914, 4.946853, 14.956268], [3.542819, 1.116086, 16.591631], [5.986805, -1.374752, 16.701129], [3.425219, 6.202194, 16.685024], [6.03322, 3.684959, 16.765819], [6.000336, 6.195097, 16.69237], [4.760847, 2.42196, 0.063663], [4.735227, 4.957048, 0.034382], [2.186458, -0.1475, 0.072587], [7.286984, 4.95097, 0.040556], [4.768552, -0.137407, 0.07252], [6.021057, 3.673387, 1.77751], [6.023638, 6.226542, 1.840333], [3.503999, 1.127399, 1.866802], [5.992857, -1.360973, 1.84666], [3.454932, 6.193851, 1.857542], [7.274857, 4.879665, 3.566745], [4.782178, -0.107143, 3.794184], [9.779752, 5.031747, 3.586769], [4.823669, 4.945873, 3.557905], [2.147203, -0.135702, 3.59294], [3.150889, -0.402955, 12.760677], [7.723046, 5.732122, 12.792646], [4.570646, 1.611297, 12.734126], [4.07172, 5.268189, 12.765424], [6.105604, 3.68216, 12.977848], [4.866033, -0.119317, 10.963254], [6.913128, -1.621925, 11.034261], [3.855818, 7.00098, 11.02533], [5.891417, 5.428101, 11.041435], [2.808866, 1.412175, 11.041495], [4.127033, 5.210298, 9.239108], [6.130838, 3.687493, 9.241033], [3.081067, -0.365968, 9.244064], [7.654019, 5.689277, 9.242518], [4.600459, 1.673691, 9.245608], [5.884619, 5.43165, 7.440219], [7.868134, 3.934653, 7.442288], [4.859251, -0.115339, 7.520457], [6.910469, -1.62192, 7.450292], [3.84954, 7.003878, 7.454653], [7.71163, 5.754007, 5.700569], [4.563726, 1.603107, 5.735082], [4.049928, 5.260673, 5.732677], [6.093522, 3.68764, 5.5047], [3.133909, -0.410283, 5.713929]]}}], "run_times": ["r²SCAN equation of state in the DFT code (1 atoms): 16 s on 16 vCPUs (Intel Xeon).", "vibrations with the learned potential PET-OMat (108 atoms): 66 s on 16 vCPUs (Intel Xeon).", "search for sites, and vibrations, with the learned potential PET-OMat, 4 runs (88 to 108 atoms): 110 to 216 s each on 16 vCPUs (AMD EPYC, Intel Xeon).", "r²SCAN relaxation, 14 runs (88 to 108 atoms): 35 to 1,233 s each on 16 vCPUs (AMD EPYC, Intel Xeon).", "search for the boundary's structure with the learned potential PET-OMat, 3 runs (88 to 100 atoms): 44 to 54 s each on 16 vCPUs (Intel Xeon)."]}